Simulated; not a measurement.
{"material": "Te in Al at 450 K", "family": "solutes at the grain boundaries of a chip's metals", "design": {"metal": "Al", "solute": "Te", "kelvin": 450}, "subject": "A solute's segregation to high-angle grain boundaries of a metal", "method": "The DFT code: r²SCAN with PAW at 420 eV and Gaussian smearing of 0.2 eV, extrapolated to none, with spin where the host is Ni, and a starting spin on solutes that may keep one. One solute lies in a cube of 108 atoms, or at one of three high-angle boundaries in a periodic bicrystal of 88 to 100. The learned potential PET-OMat (or PET-MAD, for O and F in Ni) picks up to four sites at each, and DFT relaxes them. The boundaries' widths, the harmonic vibrations and the thermal expansion come from such a potential. White and Coghlan's isotherm combines the sites. Each energy is corrected, from DFT's stress, for the strain that the cell would release if the grain could swell or the boundary widen. The boundary's stiffness is the potential's.", "check_against_measurements": {"summary": "Fourteen pairs, eleven in Cu or Ni and one each in Al, Pt and Nb, were compared with tracer diffusion, Auger spectra, microanalysis and boundary energies (among them Divinski and co-workers' on Ag, Bi, Ge and Ni in Cu), whose methods can differ by 0.3 eV, and by 0.9 for Fe in Cu. The change between two solutes, which was tested only in Cu and Ni, was 0.28 eV off, against 0.46 for predicting no change (in Cu alone, 0.27 against 0.34), with 17 of 18 large changes in the right direction, and our values were on average 0.2 eV too strong, and up to 0.5, or 0.7 for Co in Nb, a metal that isn't offered because one of our boundaries in it is unsound. The measured values were about 0.6 of ours, so the error grows with the strength, and none stronger than −1.1 eV was checked outside Fe. In Fe, which isn't offered, ten pairs did worse than predicting no change (0.55 against 0.35). Six more pairs, whose measurements are probably only bounds, came out 0.2 to 0.7 eV stronger than those, and nothing checks a solute in Ag, the deepest site or the added volume. The clean boundaries' energies, which the reports print, failed a check against hot metals (0.92 J/m² in Cu, against 0.63).", "properties": {"free energy of segregation to the boundaries": {"bar": "missed, with an error in a change of 0.28 eV on the fourteen pairs that we picked after seeing the measurements and before calculating, which is just at the bar and beats the 0.46 of predicting no change, and of 0.47 eV, with 12 of 18 large changes in the right direction, under the rules as first written, where predicting no change gives 0.39", "least_change_taken_as_resolved": "0.55 eV"}}, "failed": {"a clean boundary's energy": "an error in a change of 0.60 in the logarithm, against a bar of 0.30 and 0.50 for predicting no change"}}, "limits": "Three ordered boundaries stand for a polycrystal's. The sites fill independently, so solutes neither attract nor repel one another, beyond their own images 7 to 10 Å away. Whether the solute would dissolve or precipitate isn't tested. A site is set aside if the boundary rebuilds around it and stays so without the solute. In the small cell one grain can slide about 1 Å towards a solute. Such sites are kept, and their number is rough. A solute with no preference comes out near −0.05 eV, since the sites that are counted can make several monolayers. A solute with spin starts from one state in each cell, and no lower one is sought. In test cells of non-magnetic metals, of which only Cu's had a grain boundary, other starts lowered none by more than 0.13 eV, except Co in Au (0.7 eV).", "values": [{"property": "volume that one dissolved atom adds", "value": 14.347, "unit": "Å³"}, {"property": "free energy of segregation to the boundaries", "value": -1.062, "unit": "eV"}, {"property": "segregation energy at the deepest site that was calculated", "value": -1.284, "unit": "eV"}], "free_energy_of_segregation_eV_by_kelvin": {"400": -1.066, "500": -1.059, "600": -1.054, "700": -1.05, "800": -1.047, "900": -1.045}, "report": "Al is fcc here, with a = 3.993 Å and a bulk modulus of 92 GPa.\nIn the grain, Te (in place of one Al, 12 neighbours at 2.93 Å and the next at 3.99) changes the volume by +14.35 Å³, or +90% of one Al atom's. The learned potential PET-OMat relaxed that cell, and r²SCAN relaxed it further.\nThe energy to move one Te from the grain to each site, without vibrations, so that a negative one attracts it. The learned potential PET-OMat picked and first relaxed these sites, and r²SCAN in the DFT code relaxed them further wherever its forces asked for that. A site's number names a place in that clean boundary, and is the same for every solute in this metal. Its count can take in other sites that are nearly alike.\n  Σ5(210) tilt, clean 0.66 J/m² at 0 K:\n    -1.28 eV, counted as 5.6 sites/nm² (in place of one Al, 0.2 Å from site 2, 12 neighbours at 2.92–3.21 Å and the next at 3.99)\n    -1.18 eV, counted as 5.6 sites/nm² (in place of one Al, 1.0 Å from site 2, 6 neighbours at 2.60–3.08 Å and the next at 3.37)\n    -1.02 eV, counted as 11.2 sites/nm² (in place of one Al, 0.4 Å from site 3, 12 neighbours at 2.83–3.55 Å and the next at 3.87)\n  Σ9(221) tilt, clean 0.61 J/m² at 0 K:\n    -1.05 eV, counted as 7.7 sites/nm² (in place of one Al, 1.2 Å from site 4, with like sites only 2.82 Å apart, 5 neighbours at 2.69–3.05 Å and the next at 3.22)\n    -1.04 eV, counted as 4.2 sites/nm² (interstitial, with like sites only 2.81 Å apart, 6 neighbours at 2.70–3.02 Å and the next at 3.55)\n    -0.87 eV, counted as 4.2 sites/nm² (in place of one Al, with the grains slid, 8 neighbours at 2.68–3.07 Å and the next at 3.40)\n  Σ5(100) twist, clean 0.49 J/m² at 0 K:\n    -0.87 eV, counted as 5.0 sites/nm² (in place of one Al, 0.2 Å from site 2, 12 neighbours at 2.90–3.16 Å and the next at 3.95)\n    -0.79 eV, counted as 20.1 sites/nm² (in place of one Al, 0.3 Å from site 1, with like sites only 2.62 Å apart, 11 neighbours at 2.65–3.41 Å and the next at 3.84)\n    -0.14 eV, counted as 20.1 sites/nm² (in place of one Al, 0.8 Å from site 3, with like sites only 2.79 Å apart, 6 neighbours at 2.76–2.89 Å and the next at 3.09)\nTo the three boundaries together, at 450 K and a quarter of a monolayer, the free energy of segregation is -1.06 eV. It would be -1.10 without the vibrations and thermal expansion, which are the learned potential's, on the structures that it relaxed.", "cells": [{"cell": "clean grain", "dft_version": "0.2.0", "k_mesh": [8, 8, 8], "energy_eV": -58364.29508489518, "stress_GPa": [[-0.036, 0.0, -0.0], [0.0, -0.036, 0.0], [-0.0, 0.0, -0.036]], "total_site_moment_bohr_magnetons": 0.0, "start_made_by": "the ideal lattice", "start_angstrom": {"symbols": ["Al", "Al", "Al", "Al", "Al", "Al", "Al", "Al", "Al", "Al", "Al", "Al", "Al", "Al", "Al", "Al", "Al", "Al", "Al", "Al", "Al", "Al", "Al", "Al", "Al", "Al", "Al", "Al", "Al", "Al", "Al", "Al", "Al", "Al", "Al", "Al", "Al", "Al", "Al", "Al", "Al", "Al", "Al", "Al", "Al", "Al", "Al", "Al", "Al", "Al", "Al", "Al", "Al", "Al", "Al", "Al", "Al", "Al", "Al", "Al", "Al", "Al", "Al", "Al", "Al", "Al", "Al", "Al", "Al", "Al", "Al", "Al", "Al", "Al", "Al", "Al", "Al", "Al", "Al", "Al", "Al", "Al", "Al", "Al", "Al", "Al", "Al", "Al", "Al", "Al", "Al", "Al", "Al", "Al", "Al", "Al", "Al", "Al", "Al", "Al", "Al", "Al", "Al", "Al", "Al", "Al", "Al", "Al"], "cell": [[11.9796, 0.0, 0.0], [0.0, 11.9796, 0.0], [0.0, 0.0, 11.9796]], "positions": [[0.0, 0.0, 0.0], [0.0, 1.9966, 1.9966], [1.9966, 0.0, 1.9966], [1.9966, 1.9966, 0.0], [0.0, 0.0, 3.9932], [0.0, 1.9966, 5.9898], [1.9966, 0.0, 5.9898], [1.9966, 1.9966, 3.9932], [0.0, 0.0, 7.9864], [0.0, 1.9966, 9.983], [1.9966, 0.0, 9.983], [1.9966, 1.9966, 7.9864], [0.0, 3.9932, 0.0], [0.0, 5.9898, 1.9966], [1.9966, 3.9932, 1.9966], [1.9966, 5.9898, 0.0], [0.0, 3.9932, 3.9932], [0.0, 5.9898, 5.9898], [1.9966, 3.9932, 5.9898], [1.9966, 5.9898, 3.9932], [0.0, 3.9932, 7.9864], [0.0, 5.9898, 9.983], [1.9966, 3.9932, 9.983], [1.9966, 5.9898, 7.9864], [0.0, 7.9864, 0.0], [0.0, 9.983, 1.9966], [1.9966, 7.9864, 1.9966], [1.9966, 9.983, 0.0], [0.0, 7.9864, 3.9932], [0.0, 9.983, 5.9898], [1.9966, 7.9864, 5.9898], [1.9966, 9.983, 3.9932], [0.0, 7.9864, 7.9864], [0.0, 9.983, 9.983], [1.9966, 7.9864, 9.983], [1.9966, 9.983, 7.9864], [3.9932, 0.0, 0.0], [3.9932, 1.9966, 1.9966], [5.9898, 0.0, 1.9966], [5.9898, 1.9966, 0.0], [3.9932, 0.0, 3.9932], [3.9932, 1.9966, 5.9898], [5.9898, 0.0, 5.9898], [5.9898, 1.9966, 3.9932], [3.9932, 0.0, 7.9864], [3.9932, 1.9966, 9.983], [5.9898, 0.0, 9.983], [5.9898, 1.9966, 7.9864], [3.9932, 3.9932, 0.0], [3.9932, 5.9898, 1.9966], [5.9898, 3.9932, 1.9966], [5.9898, 5.9898, 0.0], [3.9932, 3.9932, 3.9932], [3.9932, 5.9898, 5.9898], [5.9898, 3.9932, 5.9898], [5.9898, 5.9898, 3.9932], [3.9932, 3.9932, 7.9864], [3.9932, 5.9898, 9.983], [5.9898, 3.9932, 9.983], [5.9898, 5.9898, 7.9864], [3.9932, 7.9864, 0.0], [3.9932, 9.983, 1.9966], [5.9898, 7.9864, 1.9966], [5.9898, 9.983, 0.0], [3.9932, 7.9864, 3.9932], [3.9932, 9.983, 5.9898], [5.9898, 7.9864, 5.9898], [5.9898, 9.983, 3.9932], [3.9932, 7.9864, 7.9864], [3.9932, 9.983, 9.983], [5.9898, 7.9864, 9.983], [5.9898, 9.983, 7.9864], [7.9864, 0.0, 0.0], [7.9864, 1.9966, 1.9966], [9.983, 0.0, 1.9966], [9.983, 1.9966, 0.0], [7.9864, 0.0, 3.9932], [7.9864, 1.9966, 5.9898], [9.983, 0.0, 5.9898], [9.983, 1.9966, 3.9932], [7.9864, 0.0, 7.9864], [7.9864, 1.9966, 9.983], [9.983, 0.0, 9.983], [9.983, 1.9966, 7.9864], [7.9864, 3.9932, 0.0], [7.9864, 5.9898, 1.9966], [9.983, 3.9932, 1.9966], [9.983, 5.9898, 0.0], [7.9864, 3.9932, 3.9932], [7.9864, 5.9898, 5.9898], [9.983, 3.9932, 5.9898], [9.983, 5.9898, 3.9932], [7.9864, 3.9932, 7.9864], [7.9864, 5.9898, 9.983], [9.983, 3.9932, 9.983], [9.983, 5.9898, 7.9864], [7.9864, 7.9864, 0.0], [7.9864, 9.983, 1.9966], [9.983, 7.9864, 1.9966], [9.983, 9.983, 0.0], [7.9864, 7.9864, 3.9932], [7.9864, 9.983, 5.9898], [9.983, 7.9864, 5.9898], [9.983, 9.983, 3.9932], [7.9864, 7.9864, 7.9864], [7.9864, 9.983, 9.983], [9.983, 7.9864, 9.983], [9.983, 9.983, 7.9864]]}, "relaxed_by_dft_angstrom": {"symbols": ["Al", "Al", "Al", "Al", "Al", "Al", "Al", "Al", "Al", "Al", "Al", "Al", "Al", "Al", "Al", "Al", "Al", "Al", "Al", "Al", "Al", "Al", "Al", "Al", "Al", "Al", "Al", "Al", "Al", "Al", "Al", "Al", "Al", "Al", "Al", "Al", "Al", "Al", "Al", "Al", "Al", "Al", "Al", "Al", "Al", "Al", "Al", "Al", "Al", "Al", "Al", "Al", "Al", "Al", "Al", "Al", "Al", "Al", "Al", "Al", "Al", "Al", "Al", "Al", "Al", "Al", "Al", "Al", "Al", "Al", "Al", "Al", "Al", "Al", "Al", "Al", "Al", "Al", "Al", "Al", "Al", "Al", "Al", "Al", "Al", "Al", "Al", "Al", "Al", "Al", "Al", "Al", "Al", "Al", "Al", "Al", "Al", "Al", "Al", "Al", "Al", "Al", "Al", "Al", "Al", "Al", "Al", "Al"], "cell": [[11.9796, 0.0, 0.0], [0.0, 11.9796, 0.0], [0.0, 0.0, 11.9796]], "positions": [[0.0, 0.0, -0.0], [0.0, 1.9966, 1.9966], [1.9966, 0.0, 1.9966], [1.9966, 1.9966, -0.0], [0.0, 0.0, 3.9932], [0.0, 1.9966, 5.9898], [1.9966, 0.0, 5.9898], [1.9966, 1.9966, 3.9932], [0.0, 0.0, 7.9864], [0.0, 1.9966, 9.983], [1.9966, 0.0, 9.983], [1.9966, 1.9966, 7.9864], [0.0, 3.9932, -0.0], [0.0, 5.9898, 1.9966], [1.9966, 3.9932, 1.9966], [1.9966, 5.9898, -0.0], [0.0, 3.9932, 3.9932], [0.0, 5.9898, 5.9898], [1.9966, 3.9932, 5.9898], [1.9966, 5.9898, 3.9932], [0.0, 3.9932, 7.9864], [0.0, 5.9898, 9.983], [1.9966, 3.9932, 9.983], [1.9966, 5.9898, 7.9864], [0.0, 7.9864, -0.0], [0.0, 9.983, 1.9966], [1.9966, 7.9864, 1.9966], [1.9966, 9.983, -0.0], [0.0, 7.9864, 3.9932], [0.0, 9.983, 5.9898], [1.9966, 7.9864, 5.9898], [1.9966, 9.983, 3.9932], [0.0, 7.9864, 7.9864], [0.0, 9.983, 9.983], [1.9966, 7.9864, 9.983], [1.9966, 9.983, 7.9864], [3.9932, 0.0, -0.0], [3.9932, 1.9966, 1.9966], [5.9898, 0.0, 1.9966], [5.9898, 1.9966, -0.0], [3.9932, 0.0, 3.9932], [3.9932, 1.9966, 5.9898], [5.9898, 0.0, 5.9898], [5.9898, 1.9966, 3.9932], [3.9932, 0.0, 7.9864], [3.9932, 1.9966, 9.983], [5.9898, 0.0, 9.983], [5.9898, 1.9966, 7.9864], [3.9932, 3.9932, -0.0], [3.9932, 5.9898, 1.9966], [5.9898, 3.9932, 1.9966], [5.9898, 5.9898, -0.0], [3.9932, 3.9932, 3.9932], [3.9932, 5.9898, 5.9898], [5.9898, 3.9932, 5.9898], [5.9898, 5.9898, 3.9932], [3.9932, 3.9932, 7.9864], [3.9932, 5.9898, 9.983], [5.9898, 3.9932, 9.983], [5.9898, 5.9898, 7.9864], [3.9932, 7.9864, -0.0], [3.9932, 9.983, 1.9966], [5.9898, 7.9864, 1.9966], [5.9898, 9.983, -0.0], [3.9932, 7.9864, 3.9932], [3.9932, 9.983, 5.9898], [5.9898, 7.9864, 5.9898], [5.9898, 9.983, 3.9932], [3.9932, 7.9864, 7.9864], [3.9932, 9.983, 9.983], [5.9898, 7.9864, 9.983], [5.9898, 9.983, 7.9864], [7.9864, 0.0, -0.0], [7.9864, 1.9966, 1.9966], [9.983, 0.0, 1.9966], [9.983, 1.9966, -0.0], [7.9864, 0.0, 3.9932], [7.9864, 1.9966, 5.9898], [9.983, 0.0, 5.9898], [9.983, 1.9966, 3.9932], [7.9864, 0.0, 7.9864], [7.9864, 1.9966, 9.983], [9.983, 0.0, 9.983], [9.983, 1.9966, 7.9864], [7.9864, 3.9932, -0.0], [7.9864, 5.9898, 1.9966], [9.983, 3.9932, 1.9966], [9.983, 5.9898, -0.0], [7.9864, 3.9932, 3.9932], [7.9864, 5.9898, 5.9898], [9.983, 3.9932, 5.9898], [9.983, 5.9898, 3.9932], [7.9864, 3.9932, 7.9864], [7.9864, 5.9898, 9.983], [9.983, 3.9932, 9.983], [9.983, 5.9898, 7.9864], [7.9864, 7.9864, -0.0], [7.9864, 9.983, 1.9966], [9.983, 7.9864, 1.9966], [9.983, 9.983, -0.0], [7.9864, 7.9864, 3.9932], [7.9864, 9.983, 5.9898], [9.983, 7.9864, 5.9898], [9.983, 9.983, 3.9932], [7.9864, 7.9864, 7.9864], [7.9864, 9.983, 9.983], [9.983, 7.9864, 9.983], [9.983, 9.983, 7.9864]]}}, {"cell": "grain with one Te", "site": "in place of one Al, 12 neighbours at 2.93 Å and the next at 3.99", "energy_from_the_grain_eV": 0.0, "k_mesh": [8, 8, 8], "energy_eV": -64816.93141340254, "stress_GPa": [[-0.8021, -0.0, -0.0], [-0.0, -0.8021, -0.0], [-0.0, -0.0, -0.8021]], "total_site_moment_bohr_magnetons": 0.0, "start_made_by": "relaxation in the learned potential PET-OMat", "start_angstrom": {"symbols": ["Te", "Al", "Al", "Al", "Al", "Al", "Al", "Al", "Al", "Al", "Al", "Al", "Al", "Al", "Al", "Al", "Al", "Al", "Al", "Al", "Al", "Al", "Al", "Al", "Al", "Al", "Al", "Al", "Al", "Al", "Al", "Al", "Al", "Al", "Al", "Al", "Al", "Al", "Al", "Al", "Al", "Al", "Al", "Al", "Al", "Al", "Al", "Al", "Al", "Al", "Al", "Al", "Al", "Al", "Al", "Al", "Al", "Al", "Al", "Al", "Al", "Al", "Al", "Al", "Al", "Al", "Al", "Al", "Al", "Al", "Al", "Al", "Al", "Al", "Al", "Al", "Al", "Al", "Al", "Al", "Al", "Al", "Al", "Al", "Al", "Al", "Al", "Al", "Al", "Al", "Al", "Al", "Al", "Al", "Al", "Al", "Al", "Al", "Al", "Al", "Al", "Al", "Al", "Al", "Al", "Al", "Al", "Al"], "cell": [[11.9796, 0.0, 0.0], [0.0, 11.9796, 0.0], [0.0, 0.0, 11.9796]], "positions": [[0.001142, 0.002503, 0.005775], [0.001142, 2.080109, 2.083381], [2.078747, 0.002503, 2.083381], [2.078747, 2.080109, 0.005775], [0.001142, 0.002503, 3.962074], [0.001142, 1.98796, 5.995575], [1.986599, 0.002503, 5.995575], [2.012557, 2.013918, 4.018427], [0.001142, 0.002503, 8.029076], [0.001142, 2.080109, 9.907769], [2.078747, 0.002503, 9.907769], [2.012557, 2.013918, 7.972723], [0.001142, 3.958802, 0.005775], [0.001142, 5.992303, 1.991232], [2.012557, 4.015155, 2.01719], [1.986599, 5.992303, 0.005775], [0.001142, 4.02094, 4.024212], [0.001142, 5.992303, 5.995575], [2.002056, 4.000135, 5.995575], [2.002056, 5.992303, 4.003407], [0.001142, 4.02094, 7.966938], [0.001142, 5.992303, 9.999918], [2.012557, 4.015155, 9.97396], [2.002056, 5.992303, 7.987743], [0.001142, 8.025804, 0.005775], [0.001142, 9.904497, 2.083381], [2.012557, 7.969451, 2.01719], [2.078747, 9.904497, 0.005775], [0.001142, 7.963666, 4.024212], [0.001142, 9.996646, 5.995575], [2.002056, 7.984471, 5.995575], [2.012557, 9.970688, 4.018427], [0.001142, 7.963666, 7.966938], [0.001142, 9.904497, 9.907769], [2.012557, 7.969451, 9.97396], [2.012557, 9.970688, 7.972723], [3.957441, 0.002503, 0.005775], [4.013794, 2.013918, 2.01719], [5.990942, 0.002503, 1.991232], [5.990942, 1.98796, 0.005775], [4.019579, 0.002503, 4.024212], [3.998774, 2.003417, 5.995575], [5.990942, 0.002503, 5.995575], [5.990942, 2.003417, 4.003407], [4.019579, 0.002503, 7.966938], [4.013794, 2.013918, 9.97396], [5.990942, 0.002503, 9.999918], [5.990942, 2.003417, 7.987743], [4.019579, 4.02094, 0.005775], [3.998774, 5.992303, 2.006689], [5.990942, 4.000135, 2.006689], [5.990942, 5.992303, 0.005775], [4.001335, 4.002696, 4.005969], [3.995232, 5.992303, 5.995575], [5.990942, 3.996594, 5.995575], [5.990942, 5.992303, 3.999866], [4.001335, 4.002696, 7.985182], [3.998774, 5.992303, 9.984461], [5.990942, 4.000135, 9.984461], [5.990942, 5.992303, 7.991284], [4.019579, 7.963666, 0.005775], [4.013794, 9.970688, 2.01719], [5.990942, 7.984471, 2.006689], [5.990942, 9.996646, 0.005775], [4.001335, 7.98191, 4.005969], [3.998774, 9.981189, 5.995575], [5.990942, 7.988012, 5.995575], [5.990942, 9.981189, 4.003407], [4.001335, 7.98191, 7.985182], [4.013794, 9.970688, 9.97396], [5.990942, 7.984471, 9.984461], [5.990942, 9.981189, 7.987743], [8.024442, 0.002503, 0.005775], [7.968089, 2.013918, 2.01719], [9.903136, 0.002503, 2.083381], [9.903136, 2.080109, 0.005775], [7.962305, 0.002503, 4.024212], [7.983109, 2.003417, 5.995575], [9.995285, 0.002503, 5.995575], [9.969326, 2.013918, 4.018427], [7.962305, 0.002503, 7.966938], [7.968089, 2.013918, 9.97396], [9.903136, 0.002503, 9.907769], [9.969326, 2.013918, 7.972723], [7.962305, 4.02094, 0.005775], [7.983109, 5.992303, 2.006689], [9.969326, 4.015155, 2.01719], [9.995285, 5.992303, 0.005775], [7.980548, 4.002696, 4.005969], [7.986651, 5.992303, 5.995575], [9.979827, 4.000135, 5.995575], [9.979827, 5.992303, 4.003407], [7.980548, 4.002696, 7.985182], [7.983109, 5.992303, 9.984461], [9.969326, 4.015155, 9.97396], [9.979827, 5.992303, 7.987743], [7.962305, 7.963666, 0.005775], [7.968089, 9.970688, 2.01719], [9.969326, 7.969451, 2.01719], [9.903136, 9.904497, 0.005775], [7.980548, 7.98191, 4.005969], [7.983109, 9.981189, 5.995575], [9.979827, 7.984471, 5.995575], [9.969326, 9.970688, 4.018427], [7.980548, 7.98191, 7.985182], [7.968089, 9.970688, 9.97396], [9.969326, 7.969451, 9.97396], [9.969326, 9.970688, 7.972723]]}, "relaxed_by_dft_angstrom": {"symbols": ["Te", "Al", "Al", "Al", "Al", "Al", "Al", "Al", "Al", "Al", "Al", "Al", "Al", "Al", "Al", "Al", "Al", "Al", "Al", "Al", "Al", "Al", "Al", "Al", "Al", "Al", "Al", "Al", "Al", "Al", "Al", "Al", "Al", "Al", "Al", "Al", "Al", "Al", "Al", "Al", "Al", "Al", "Al", "Al", "Al", "Al", "Al", "Al", "Al", "Al", "Al", "Al", "Al", "Al", "Al", "Al", "Al", "Al", "Al", "Al", "Al", "Al", "Al", "Al", "Al", "Al", "Al", "Al", "Al", "Al", "Al", "Al", "Al", "Al", "Al", "Al", "Al", "Al", "Al", "Al", "Al", "Al", "Al", "Al", "Al", "Al", "Al", "Al", "Al", "Al", "Al", "Al", "Al", "Al", "Al", "Al", "Al", "Al", "Al", "Al", "Al", "Al", "Al", "Al", "Al", "Al", "Al", "Al"], "cell": [[11.9796, 0.0, 0.0], [0.0, 11.9796, 0.0], [0.0, 0.0, 11.9796]], "positions": [[0.001142, 0.002503, 0.005775], [0.001142, 2.072604, 2.075876], [2.071242, 0.002503, 2.075876], [2.071242, 2.072604, 0.005775], [0.001142, 0.002503, 3.994618], [0.001142, 2.000982, 5.995575], [1.99962, 0.002503, 5.995575], [2.009703, 2.011064, 4.014851], [0.001142, 0.002503, 7.996532], [0.001142, 2.072604, 9.915275], [2.071242, 0.002503, 9.915275], [2.009703, 2.011064, 7.976299], [0.001142, 3.991346, 0.005775], [0.001142, 5.992303, 2.004254], [2.009703, 4.011579, 2.014336], [1.99962, 5.992303, 0.005775], [0.001142, 4.012214, 4.015486], [0.001142, 5.992303, 5.995575], [2.000424, 3.999757, 5.995575], [2.000424, 5.992303, 4.003029], [0.001142, 4.012214, 7.975664], [0.001142, 5.992303, 9.986896], [2.009703, 4.011579, 9.976814], [2.000424, 5.992303, 7.988121], [0.001142, 7.99326, 0.005775], [0.001142, 9.912002, 2.075876], [2.009703, 7.973027, 2.014336], [2.071242, 9.912002, 0.005775], [0.001142, 7.972392, 4.015486], [0.001142, 9.983624, 5.995575], [2.000424, 7.984849, 5.995575], [2.009703, 9.973542, 4.014851], [0.001142, 7.972392, 7.975664], [0.001142, 9.912002, 9.915275], [2.009703, 7.973027, 9.976814], [2.009703, 9.973542, 7.976299], [3.989985, 0.002503, 0.005775], [4.010218, 2.011064, 2.014336], [5.990942, 0.002503, 2.004254], [5.990942, 2.000982, 0.005775], [4.010853, 0.002503, 4.015486], [3.998395, 2.001785, 5.995575], [5.990942, 0.002503, 5.995575], [5.990942, 2.001785, 4.003029], [4.010853, 0.002503, 7.975664], [4.010218, 2.011064, 9.976814], [5.990942, 0.002503, 9.986896], [5.990942, 2.001785, 7.988121], [4.010853, 4.012214, 0.005775], [3.998395, 5.992303, 2.005057], [5.990942, 3.999757, 2.005057], [5.990942, 5.992303, 0.005775], [3.99926, 4.000622, 4.003894], [3.995233, 5.992303, 5.995575], [5.990942, 3.996594, 5.995575], [5.990942, 5.992303, 3.999866], [3.99926, 4.000622, 7.987256], [3.998395, 5.992303, 9.986093], [5.990942, 3.999757, 9.986093], [5.990942, 5.992303, 7.991284], [4.010853, 7.972392, 0.005775], [4.010218, 9.973542, 2.014336], [5.990942, 7.984849, 2.005057], [5.990942, 9.983624, 0.005775], [3.99926, 7.983984, 4.003894], [3.998395, 9.982821, 5.995575], [5.990942, 7.988012, 5.995575], [5.990942, 9.982821, 4.003029], [3.99926, 7.983984, 7.987256], [4.010218, 9.973542, 9.976814], [5.990942, 7.984849, 9.986093], [5.990942, 9.982821, 7.988121], [7.991898, 0.002503, 0.005775], [7.971665, 2.011064, 2.014336], [9.910641, 0.002503, 2.075876], [9.910641, 2.072604, 0.005775], [7.97103, 0.002503, 4.015486], [7.983488, 2.001785, 5.995575], [9.982263, 0.002503, 5.995575], [9.97218, 2.011064, 4.014851], [7.97103, 0.002503, 7.975664], [7.971665, 2.011064, 9.976814], [9.910641, 0.002503, 9.915275], [9.97218, 2.011064, 7.976299], [7.97103, 4.012214, 0.005775], [7.983488, 5.992303, 2.005057], [9.97218, 4.011579, 2.014336], [9.982263, 5.992303, 0.005775], [7.982623, 4.000622, 4.003894], [7.986651, 5.992303, 5.995575], [9.98146, 3.999757, 5.995575], [9.98146, 5.992303, 4.003029], [7.982623, 4.000622, 7.987256], [7.983488, 5.992303, 9.986093], [9.97218, 4.011579, 9.976814], [9.98146, 5.992303, 7.988121], [7.97103, 7.972392, 0.005775], [7.971665, 9.973542, 2.014336], [9.97218, 7.973027, 2.014336], [9.910641, 9.912002, 0.005775], [7.982623, 7.983984, 4.003894], [7.983488, 9.982821, 5.995575], [9.98146, 7.984849, 5.995575], [9.97218, 9.973542, 4.014851], [7.982623, 7.983984, 7.987256], [7.971665, 9.973542, 9.976814], [9.97218, 7.973027, 9.976814], [9.97218, 9.973542, 7.976299]]}}, {"cell": "clean Σ5(210) tilt boundary", "dft_version": "0.2.0", "k_mesh": [6, 6, 3], "energy_eV": -47550.19484533505, "stress_GPa": [[1.1474, -0.0081, -0.0305], [-0.0081, 1.0438, -0.0202], [-0.0305, -0.0202, -0.1638]], "total_site_moment_bohr_magnetons": 0.0, "start_made_by": "relaxation in the learned potential PET-OMat", "start_angstrom": {"symbols": ["Al", "Al", "Al", "Al", "Al", "Al", "Al", "Al", "Al", "Al", "Al", "Al", "Al", "Al", "Al", "Al", "Al", "Al", "Al", "Al", "Al", "Al", "Al", "Al", "Al", "Al", "Al", "Al", "Al", "Al", "Al", "Al", "Al", "Al", "Al", "Al", "Al", "Al", "Al", "Al", "Al", "Al", "Al", "Al", "Al", "Al", "Al", "Al", "Al", "Al", "Al", "Al", "Al", "Al", "Al", "Al", "Al", "Al", "Al", "Al", "Al", "Al", "Al", "Al", "Al", "Al", "Al", "Al", "Al", "Al", "Al", "Al", "Al", "Al", "Al", "Al", "Al", "Al", "Al", "Al", "Al", "Al", "Al", "Al", "Al", "Al", "Al", "Al"], "cell": [[7.9864, 0.0, 0.0], [0.0, 8.929067, 0.0], [1.963323, -0.967316, 20.647925]], "positions": [[3.969121, 7.983656, 16.327994], [3.970422, 5.319845, 17.03033], [1.972177, 7.093885, 17.963649], [1.97211, 4.444408, 18.904418], [3.968736, 6.201106, 19.753597], [9.958331, -0.945847, 20.659217], [2.005004, 1.803582, 0.916911], [4.00163, 3.560279, 1.76609], [4.001562, 0.910802, 2.706859], [2.003317, 2.684842, 3.640178], [2.004619, 0.021032, 4.342514], [1.979569, 6.159783, 15.052795], [3.98274, 8.010216, 13.777139], [1.985715, 0.882248, 13.066823], [1.986866, 7.1207, 12.142896], [3.984285, 0.014464, 11.191094], [7.97837, 6.23461, 10.335254], [1.989455, 7.990224, 9.479414], [3.986874, 0.883988, 8.527612], [3.988024, 7.122439, 7.603685], [1.990999, -0.005528, 6.893369], [3.99417, 1.844905, 5.617713], [5.965721, 3.519122, 16.327994], [5.967022, 0.855312, 17.03033], [3.968777, 2.629352, 17.963649], [3.96871, -0.020125, 18.904418], [5.965336, 1.736572, 19.753597], [3.968531, 3.518686, 20.659217], [4.001604, 6.268115, 0.916911], [5.99823, 8.024813, 1.76609], [5.998162, 5.375336, 2.706859], [3.999917, 7.149376, 3.640178], [4.001219, 4.485565, 4.342514], [3.976169, 1.695249, 15.052795], [5.97934, 3.545683, 13.777139], [3.982315, 5.346782, 13.066823], [3.983466, 2.656167, 12.142896], [5.980885, 4.478997, 11.191094], [1.98857, 1.770077, 10.335254], [3.986055, 3.52569, 9.479414], [5.983474, 5.348521, 8.527612], [5.984624, 2.657906, 7.603685], [3.987599, 4.459005, 6.893369], [5.99077, 6.309438, 5.617713], [7.962321, 7.983656, 16.327994], [7.963622, 5.319845, 17.03033], [5.965377, 7.093885, 17.963649], [5.96531, 4.444408, 18.904418], [7.961936, 6.201106, 19.753597], [5.965131, -0.945847, 20.659217], [5.998204, 1.803582, 0.916911], [7.99483, 3.560279, 1.76609], [7.994762, 0.910802, 2.706859], [5.996517, 2.684842, 3.640178], [5.997819, 0.021032, 4.342514], [5.972769, 6.159783, 15.052795], [7.97594, 8.010216, 13.777139], [5.978915, 0.882248, 13.066823], [5.980066, 7.1207, 12.142896], [7.977485, 0.014464, 11.191094], [3.98517, 6.23461, 10.335254], [5.982655, 7.990224, 9.479414], [7.980074, 0.883988, 8.527612], [7.981224, 7.122439, 7.603685], [5.984199, -0.005528, 6.893369], [7.98737, 1.844905, 5.617713], [1.972521, 3.519122, 16.327994], [1.973822, 0.855312, 17.03033], [7.961977, 2.629352, 17.963649], [7.96191, -0.020125, 18.904418], [1.972136, 1.736572, 19.753597], [7.961731, 3.518686, 20.659217], [7.994804, 6.268115, 0.916911], [2.00503, 8.024813, 1.76609], [2.004962, 5.375336, 2.706859], [7.993117, 7.149376, 3.640178], [7.994419, 4.485565, 4.342514], [7.969369, 1.695249, 15.052795], [1.98614, 3.545683, 13.777139], [7.975515, 5.346782, 13.066823], [7.976666, 2.656167, 12.142896], [1.987685, 4.478997, 11.191094], [5.98177, 1.770077, 10.335254], [7.979255, 3.52569, 9.479414], [1.990274, 5.348521, 8.527612], [1.991424, 2.657906, 7.603685], [7.980799, 4.459005, 6.893369], [1.99757, 6.309438, 5.617713]]}, "relaxed_by_dft_angstrom": {"symbols": ["Al", "Al", "Al", "Al", "Al", "Al", "Al", "Al", "Al", "Al", "Al", "Al", "Al", "Al", "Al", "Al", "Al", "Al", "Al", "Al", "Al", "Al", "Al", "Al", "Al", "Al", "Al", "Al", "Al", "Al", "Al", "Al", "Al", "Al", "Al", "Al", "Al", "Al", "Al", "Al", "Al", "Al", "Al", "Al", "Al", "Al", "Al", "Al", "Al", "Al", "Al", "Al", "Al", "Al", "Al", "Al", "Al", "Al", "Al", "Al", "Al", "Al", "Al", "Al", "Al", "Al", "Al", "Al", "Al", "Al", "Al", "Al", "Al", "Al", "Al", "Al", "Al", "Al", "Al", "Al", "Al", "Al", "Al", "Al", "Al", "Al", "Al", "Al"], "cell": [[7.9864, 0.0, 0.0], [0.0, 8.929067, 0.0], [1.963323, -0.967316, 20.647925]], "positions": [[3.97259, 7.97898, 16.325213], [3.972203, 5.308927, 17.015453], [1.974022, 7.07277, 17.953382], [1.972997, 4.421212, 18.898987], [3.969067, 6.188509, 19.753048], [9.958331, -0.945848, 20.659217], [2.004673, 1.816178, 0.91746], [4.000743, 3.583476, 1.771521], [3.999718, 0.931918, 2.717126], [2.001537, 2.695761, 3.655055], [2.00115, 0.025707, 4.345295], [1.978063, 6.17674, 15.056726], [3.980667, 8.007582, 13.782592], [1.9841, 0.87279, 13.089037], [1.985766, 7.104908, 12.143829], [3.983712, 0.001213, 11.19996], [7.97837, 6.234611, 10.335254], [1.990027, 8.003474, 9.470548], [3.987973, 0.89978, 8.526679], [3.98964, 7.131898, 7.581471], [1.993072, -0.002894, 6.887916], [3.995676, 1.827947, 5.613782], [5.96919, 3.514447, 16.325213], [5.968803, 0.844393, 17.015453], [3.970622, 2.608236, 17.953382], [3.969597, -0.043322, 18.898987], [5.965667, 1.723976, 19.753048], [3.968531, 3.518686, 20.659217], [4.001273, 6.280712, 0.91746], [5.997343, 8.04801, 1.771521], [5.996318, 5.396451, 2.717126], [3.998137, 7.160294, 3.655055], [3.99775, 4.490241, 4.345295], [3.974663, 1.712207, 15.056726], [5.977267, 3.543048, 13.782592], [3.9807, 5.337323, 13.089037], [3.982366, 2.640374, 12.143829], [5.980312, 4.465747, 11.19996], [1.98857, 1.770077, 10.335254], [3.986627, 3.538941, 9.470548], [5.984573, 5.364313, 8.526679], [5.98624, 2.667364, 7.581471], [3.989672, 4.461639, 6.887916], [5.992276, 6.292481, 5.613782], [7.96579, 7.97898, 16.325213], [7.965403, 5.308927, 17.015453], [5.967222, 7.07277, 17.953382], [5.966197, 4.421212, 18.898987], [7.962267, 6.188509, 19.753048], [5.965131, -0.945848, 20.659217], [5.997873, 1.816178, 0.91746], [7.993943, 3.583476, 1.771521], [7.992918, 0.931918, 2.717126], [5.994737, 2.695761, 3.655055], [5.99435, 0.025707, 4.345295], [5.971263, 6.17674, 15.056726], [7.973867, 8.007582, 13.782592], [5.9773, 0.87279, 13.089037], [5.978966, 7.104908, 12.143829], [7.976912, 0.001213, 11.19996], [3.98517, 6.234611, 10.335254], [5.983227, 8.003474, 9.470548], [7.981173, 0.89978, 8.526679], [7.98284, 7.131898, 7.581471], [5.986272, -0.002894, 6.887916], [7.988876, 1.827947, 5.613782], [1.97599, 3.514447, 16.325213], [1.975603, 0.844393, 17.015453], [7.963822, 2.608236, 17.953382], [7.962797, -0.043322, 18.898987], [1.972467, 1.723976, 19.753048], [7.961731, 3.518686, 20.659217], [7.994473, 6.280712, 0.91746], [2.004143, 8.04801, 1.771521], [2.003118, 5.396451, 2.717126], [7.991337, 7.160294, 3.655055], [7.99095, 4.490241, 4.345295], [7.967863, 1.712207, 15.056726], [1.984067, 3.543048, 13.782592], [7.9739, 5.337323, 13.089037], [7.975566, 2.640374, 12.143829], [1.987112, 4.465747, 11.19996], [5.98177, 1.770077, 10.335254], [7.979827, 3.538941, 9.470548], [1.991373, 5.364313, 8.526679], [1.99304, 2.667364, 7.581471], [7.982872, 4.461639, 6.887916], [1.999076, 6.292481, 5.613782]]}}, {"cell": "Σ5(210) tilt boundary with one Te", "site": "in place of one Al, 0.2 Å from site 2, 12 neighbours at 2.92–3.21 Å and the next at 3.99", "energy_from_the_grain_eV": -1.284, "k_mesh": [6, 6, 3], "energy_eV": -54004.10755021381, "stress_GPa": [[0.5914, -0.0008, -0.0242], [-0.0008, 0.2396, -0.0293], [-0.0242, -0.0293, -1.1204]], "total_site_moment_bohr_magnetons": 0.0, "start_made_by": "relaxation in the learned potential PET-OMat", "start_angstrom": {"symbols": ["Al", "Al", "Al", "Al", "Al", "Al", "Al", "Al", "Al", "Al", "Al", "Al", "Al", "Al", "Al", "Al", "Al", "Al", "Al", "Al", "Al", "Al", "Al", "Al", "Al", "Al", "Al", "Al", "Al", "Al", "Al", "Al", "Al", "Al", "Al", "Al", "Al", "Al", "Al", "Al", "Al", "Al", "Al", "Te", "Al", "Al", "Al", "Al", "Al", "Al", "Al", "Al", "Al", "Al", "Al", "Al", "Al", "Al", "Al", "Al", "Al", "Al", "Al", "Al", "Al", "Al", "Al", "Al", "Al", "Al", "Al", "Al", "Al", "Al", "Al", "Al", "Al", "Al", "Al", "Al", "Al", "Al", "Al", "Al", "Al", "Al", "Al", "Al"], "cell": [[7.9864, 0.0, 0.0], [0.0, 8.929067, 0.0], [1.963323, -0.967316, 20.647925]], "positions": [[3.966997, 7.973697, 16.329271], [3.970688, 5.299879, 16.995304], [1.970284, 7.066429, 17.943203], [1.970214, 4.4165, 18.879589], [3.967915, 6.185438, 19.716795], [9.946895, -0.950965, 20.642876], [2.003782, 1.809516, 0.884596], [3.993815, 3.574715, 1.739236], [3.991887, 0.932876, 2.701524], [2.001447, 2.640203, 3.620269], [2.000462, -0.012929, 4.343583], [1.972465, 6.181746, 15.075144], [3.994076, 8.017421, 13.798239], [1.985845, 0.870431, 13.124876], [1.98896, 7.110443, 12.196091], [4.000141, 0.003803, 11.223746], [7.976644, 6.231784, 10.403993], [1.992907, 8.016615, 9.544443], [3.981279, 0.913981, 8.554594], [3.950494, 7.131792, 7.70136], [1.992353, -0.029938, 6.9048], [3.992901, 1.838561, 5.6207], [5.969049, 3.507223, 16.328722], [5.965247, 0.835877, 17.009182], [3.967888, 2.597602, 17.936453], [3.968333, -0.05041, 18.884851], [5.965386, 1.712795, 19.734702], [3.967384, 3.505624, 20.606432], [4.006113, 6.272234, 0.863069], [5.997327, 8.044896, 1.797568], [5.995166, 5.371533, 2.656941], [3.963743, 7.147135, 3.54724], [3.897621, 4.46509, 4.325311], [3.975571, 1.71424, 15.067893], [5.980341, 3.54354, 13.799063], [3.983464, 5.339632, 13.132799], [3.984893, 2.637284, 12.173282], [5.982723, 4.46039, 11.242465], [1.990327, 1.771045, 10.384979], [3.981486, 3.540711, 9.514547], [5.985956, 5.351737, 8.597463], [5.985921, 2.771919, 7.607873], [3.890946, 4.44608, 6.917991], [5.994042, 6.440876, 5.637822], [7.961192, 7.977356, 16.334064], [7.960923, 5.305166, 17.010749], [5.964264, 7.066332, 17.941119], [5.966892, 4.415915, 18.877423], [7.960669, 6.188887, 19.743425], [5.975196, -0.951094, 20.641847], [5.997615, 1.804014, 0.917424], [7.999148, 3.574557, 1.73933], [7.999369, 0.933611, 2.702939], [5.993332, 2.785384, 3.641916], [5.99276, 0.181363, 4.329718], [5.972336, 6.182439, 15.064523], [7.966668, 8.015523, 13.801382], [5.980495, 0.878601, 13.104404], [5.982808, 7.111883, 12.157634], [7.966576, 0.002412, 11.225274], [3.992199, 6.23185, 10.40431], [5.985658, 8.009595, 9.446925], [7.990084, 0.913777, 8.556491], [8.026082, 7.131177, 7.705658], [5.988238, 0.17509, 6.914284], [7.989451, 1.837674, 5.621244], [1.967136, 3.509853, 16.33376], [1.973254, 0.837061, 17.006805], [7.95991, 2.597059, 17.945104], [7.961779, -0.048126, 18.893771], [1.969961, 1.712638, 19.733406], [7.96037, 3.503994, 20.626974], [7.988116, 6.272359, 0.864209], [2.003172, 8.053188, 1.714658], [2.002221, 5.372781, 2.618847], [8.026963, 7.148071, 3.547883], [8.087187, 4.464288, 4.325716], [7.963748, 1.713481, 15.069367], [1.986813, 3.540183, 13.805651], [7.975524, 5.338552, 13.129282], [7.979028, 2.63687, 12.173666], [1.990271, 4.464966, 11.262569], [5.984507, 1.769262, 10.347341], [7.989869, 3.541469, 9.515103], [1.99342, 5.350582, 8.634844], [1.993981, 2.622773, 7.626609], [8.082607, 4.444449, 6.919498], [1.997331, 6.308987, 5.619407]]}, "relaxed_by_dft_angstrom": {"symbols": ["Al", "Al", "Al", "Al", "Al", "Al", "Al", "Al", "Al", "Al", "Al", "Al", "Al", "Al", "Al", "Al", "Al", "Al", "Al", "Al", "Al", "Al", "Al", "Al", "Al", "Al", "Al", "Al", "Al", "Al", "Al", "Al", "Al", "Al", "Al", "Al", "Al", "Al", "Al", "Al", "Al", "Al", "Al", "Te", "Al", "Al", "Al", "Al", "Al", "Al", "Al", "Al", "Al", "Al", "Al", "Al", "Al", "Al", "Al", "Al", "Al", "Al", "Al", "Al", "Al", "Al", "Al", "Al", "Al", "Al", "Al", "Al", "Al", "Al", "Al", "Al", "Al", "Al", "Al", "Al", "Al", "Al", "Al", "Al", "Al", "Al", "Al", "Al"], "cell": [[7.9864, 0.0, 0.0], [0.0, 8.929067, 0.0], [1.963323, -0.967316, 20.647925]], "positions": [[3.969626, 7.966312, 16.330935], [3.971774, 5.296437, 17.000513], [1.971036, 7.064255, 17.944862], [1.970903, 4.418162, 18.880119], [3.968919, 6.190121, 19.720628], [9.947662, -0.950512, 20.642242], [2.003657, 1.808061, 0.883438], [3.992561, 3.575703, 1.732482], [3.991877, 0.937173, 2.693315], [2.002088, 2.659382, 3.609677], [2.001997, 0.010164, 4.345596], [1.975906, 6.166417, 15.071376], [3.992836, 8.010408, 13.79874], [1.985487, 0.871156, 13.115674], [1.98781, 7.110716, 12.196346], [3.995217, 0.005051, 11.224808], [7.978229, 6.23248, 10.407804], [1.99039, 8.011458, 9.539523], [3.980337, 0.910214, 8.557949], [3.939555, 7.131, 7.710921], [1.990379, -0.017237, 6.904068], [3.987474, 1.858281, 5.620127], [5.968174, 3.498437, 16.329301], [5.966804, 0.829209, 17.009168], [3.970527, 2.594346, 17.94001], [3.968851, -0.049055, 18.886836], [5.967349, 1.7151, 19.734361], [3.968005, 3.506923, 20.610259], [4.00229, 6.271859, 0.862161], [5.996402, 8.043189, 1.786895], [5.995989, 5.366972, 2.635785], [3.947727, 7.158227, 3.539928], [3.908725, 4.468851, 4.325732], [3.976829, 1.703829, 15.06693], [5.980172, 3.531995, 13.799582], [3.98359, 5.335471, 13.126688], [3.985362, 2.635766, 12.175412], [5.980927, 4.463338, 11.243191], [1.98919, 1.767974, 10.384726], [3.978834, 3.538219, 9.521954], [5.983095, 5.342845, 8.61446], [5.985144, 2.759345, 7.627703], [3.896271, 4.446789, 6.920804], [5.993584, 6.487327, 5.61811], [7.965027, 7.968848, 16.332253], [7.963605, 5.298878, 17.008336], [5.967983, 7.063907, 17.944382], [5.967335, 4.417615, 18.87878], [7.96119, 6.187331, 19.740102], [5.974052, -0.950698, 20.642776], [5.997518, 1.808147, 0.909502], [8.000153, 3.575153, 1.732537], [7.999217, 0.937297, 2.694436], [5.993828, 2.78061, 3.623315], [5.99372, 0.189558, 4.330877], [5.976398, 6.170524, 15.068333], [7.966998, 8.009245, 13.799314], [5.980666, 0.869739, 13.099199], [5.981364, 7.106866, 12.166787], [7.968398, 0.004852, 11.226231], [3.986912, 6.232087, 10.406759], [5.983496, 8.008338, 9.472787], [7.98735, 0.909646, 8.560274], [8.030535, 7.130823, 7.712937], [5.98561, 0.172313, 6.917099], [7.994019, 1.857113, 5.621669], [1.973498, 3.499629, 16.334316], [1.975512, 0.830457, 17.008501], [7.961944, 2.594014, 17.942578], [7.962979, -0.048823, 18.891877], [1.969528, 1.715134, 19.732543], [7.961574, 3.505988, 20.62481], [7.991738, 6.272265, 0.863277], [2.003184, 8.050463, 1.719012], [2.003077, 5.373368, 2.618048], [8.042401, 7.158456, 3.542029], [8.080629, 4.468155, 4.324727], [7.968383, 1.699301, 15.065325], [1.986057, 3.534263, 13.805917], [7.974976, 5.334822, 13.125189], [7.977013, 2.637086, 12.173805], [1.988727, 4.463679, 11.260946], [5.982563, 1.771833, 10.354896], [7.988385, 3.538798, 9.521644], [1.990506, 5.346234, 8.635923], [1.991272, 2.633642, 7.641438], [8.073536, 4.445541, 6.920176], [1.998081, 6.32065, 5.620629]]}}, {"cell": "Σ5(210) tilt boundary with one Te", "site": "in place of one Al, 1.0 Å from site 2, 6 neighbours at 2.60–3.08 Å and the next at 3.37", "energy_from_the_grain_eV": -1.175, "k_mesh": [6, 6, 3], "energy_eV": -54003.97023867022, "stress_GPa": [[0.1353, 0.0014, -0.0328], [0.0014, -0.2567, 0.3396], [-0.0328, 0.3396, -1.4083]], "total_site_moment_bohr_magnetons": 0.0, "start_made_by": "relaxation in the learned potential PET-OMat", "start_angstrom": {"symbols": ["Al", "Al", "Al", "Al", "Al", "Al", "Al", "Al", "Al", "Al", "Al", "Al", "Te", "Al", "Al", "Al", "Al", "Al", "Al", "Al", "Al", "Al", "Al", "Al", "Al", "Al", "Al", "Al", "Al", "Al", "Al", "Al", "Al", "Al", "Al", "Al", "Al", "Al", "Al", "Al", "Al", "Al", "Al", "Al", "Al", "Al", "Al", "Al", "Al", "Al", "Al", "Al", "Al", "Al", "Al", "Al", "Al", "Al", "Al", "Al", "Al", "Al", "Al", "Al", "Al", "Al", "Al", "Al", "Al", "Al", "Al", "Al", "Al", "Al", "Al", "Al", "Al", "Al", "Al", "Al", "Al", "Al", "Al", "Al", "Al", "Al", "Al", "Al"], "cell": [[7.9864, 0.0, 0.0], [0.0, 8.929067, 0.0], [1.963323, -0.967316, 20.647925]], "positions": [[3.963425, 7.607011, 16.588915], [3.97473, 5.044915, 16.918264], [1.901044, 6.976968, 18.044953], [2.00861, 4.324671, 18.917297], [3.967729, 6.110967, 19.745216], [9.960655, -1.012033, 20.700486], [2.004615, 1.75458, 0.955875], [4.003927, 3.526301, 1.792594], [3.999298, 0.880551, 2.736651], [2.001611, 2.648407, 3.666135], [1.996783, -0.023976, 4.341811], [1.830538, 6.061831, 15.10583], [3.987303, 8.820859, 14.335644], [1.832511, 0.975016, 12.913761], [2.027243, 7.175817, 12.151932], [3.985734, 0.091563, 11.184902], [7.980845, 6.310509, 10.303504], [2.002081, 8.054949, 9.426981], [3.989227, 0.955521, 8.502806], [3.991133, 7.170193, 7.558895], [2.008528, 0.037882, 6.871282], [3.992339, 1.82283, 5.604998], [6.155556, 3.429708, 16.332457], [5.964188, 0.752632, 17.068638], [3.971556, 2.486506, 17.942032], [3.969992, -0.109901, 18.943116], [5.949017, 1.651235, 19.795393], [3.968777, 3.449949, 20.687726], [3.995474, 6.216203, 0.942827], [5.996111, 7.99135, 1.802995], [5.992638, 5.346808, 2.744271], [3.994169, 7.115784, 3.664112], [3.987472, 4.449421, 4.349466], [3.974779, 2.55874, 15.08966], [6.102305, 3.575217, 13.742077], [3.978686, 5.436078, 13.243661], [3.983081, 2.743632, 12.149848], [5.940263, 4.54632, 11.172708], [2.000737, 1.852835, 10.238568], [3.98842, 3.611041, 9.437493], [5.980514, 5.426518, 8.504351], [5.986301, 2.7215, 7.521643], [3.991021, 4.508994, 6.88082], [5.98766, 6.290473, 5.605216], [7.963139, 7.930267, 16.324814], [7.966571, 5.266964, 17.139833], [6.032998, 6.97572, 18.036435], [5.931087, 4.325478, 18.916588], [7.960274, 6.097877, 19.841737], [5.960472, -1.013363, 20.698017], [5.99642, 1.751846, 0.943502], [7.989105, 3.523967, 1.787807], [7.989895, 0.881278, 2.736779], [5.99111, 2.654939, 3.672552], [5.992534, -0.015847, 4.347306], [6.116517, 6.05835, 15.103216], [7.973968, 8.016336, 13.757093], [6.135142, 0.975451, 12.907077], [5.939245, 7.172727, 12.150015], [7.980623, 0.041701, 11.072116], [3.98616, 6.334634, 10.366701], [5.976046, 8.053849, 9.427905], [7.983328, 0.975202, 8.450395], [7.984477, 7.19457, 7.551589], [5.973553, 0.036313, 6.874234], [7.989129, 1.82637, 5.601618], [1.797968, 3.429201, 16.332511], [1.976952, 0.751528, 17.068303], [7.965127, 2.514938, 18.08006], [7.960932, -0.120159, 18.942367], [1.990519, 1.648911, 19.792902], [7.961166, 3.458934, 20.703924], [7.998028, 6.215402, 0.943793], [2.002728, 7.985953, 1.779199], [2.00269, 5.344084, 2.723019], [7.99074, 7.113599, 3.663913], [7.995253, 4.44516, 4.337257], [7.967842, 1.591719, 15.061458], [1.856381, 3.57859, 13.742123], [7.972565, 5.401747, 12.976031], [7.977125, 2.765876, 11.937503], [2.03017, 4.548006, 11.173509], [5.973905, 1.85268, 10.236265], [7.98214, 3.63935, 9.383648], [1.998657, 5.427591, 8.504288], [1.995732, 2.722767, 7.524104], [7.983805, 4.537049, 6.859472], [1.999685, 6.291307, 5.606658]]}, "relaxed_by_dft_angstrom": {"symbols": ["Al", "Al", "Al", "Al", "Al", "Al", "Al", "Al", "Al", "Al", "Al", "Al", "Te", "Al", "Al", "Al", "Al", "Al", "Al", "Al", "Al", "Al", "Al", "Al", "Al", "Al", "Al", "Al", "Al", "Al", "Al", "Al", "Al", "Al", "Al", "Al", "Al", "Al", "Al", "Al", "Al", "Al", "Al", "Al", "Al", "Al", "Al", "Al", "Al", "Al", "Al", "Al", "Al", "Al", "Al", "Al", "Al", "Al", "Al", "Al", "Al", "Al", "Al", "Al", "Al", "Al", "Al", "Al", "Al", "Al", "Al", "Al", "Al", "Al", "Al", "Al", "Al", "Al", "Al", "Al", "Al", "Al", "Al", "Al", "Al", "Al", "Al", "Al"], "cell": [[7.9864, 0.0, 0.0], [0.0, 8.929067, 0.0], [1.963323, -0.967316, 20.647925]], "positions": [[3.972714, 7.479305, 16.213946], [3.972248, 5.06454, 17.215309], [1.97689, 6.954614, 17.97576], [1.962567, 4.294556, 18.966336], [3.968526, 6.086739, 19.819393], [9.967509, -1.058673, 20.677161], [2.005714, 1.691447, 0.9302], [3.993111, 3.471628, 1.79764], [3.999758, 0.833799, 2.731282], [2.000628, 2.606151, 3.662413], [2.000138, -0.05778, 4.346289], [1.862539, 6.0356, 15.068551], [3.979595, 9.662764, 14.797034], [1.907752, 0.94124, 12.911925], [2.024669, 7.220856, 12.132629], [3.983834, 0.085246, 11.221237], [7.978135, 6.30544, 10.298821], [2.003908, 8.05699, 9.43051], [3.987155, 0.943866, 8.505299], [3.987633, 7.166776, 7.546575], [2.002167, 0.034979, 6.874294], [3.98933, 1.805119, 5.604142], [6.156948, 3.387248, 16.383969], [5.9969, 0.718294, 17.113916], [3.970337, 2.464252, 17.973816], [3.969878, -0.201743, 18.831558], [5.944939, 1.596969, 19.814531], [3.969115, 3.398694, 20.686464], [4.001567, 6.169308, 0.953842], [5.996549, 7.941996, 1.783932], [5.995112, 5.302044, 2.745295], [3.997737, 7.075674, 3.663257], [3.994647, 4.404831, 4.348186], [3.977715, 3.668622, 14.938561], [6.307116, 3.549662, 13.744459], [3.981437, 5.578547, 13.09782], [3.983611, 2.835317, 12.160833], [5.97131, 4.557883, 11.16577], [2.01877, 1.849524, 10.235921], [3.986979, 3.611831, 9.442867], [5.9826, 5.421229, 8.487794], [5.9816, 2.713178, 7.525652], [3.98703, 4.504786, 6.876883], [5.986932, 6.271162, 5.607803], [7.963983, 7.880056, 16.326705], [7.965234, 5.238088, 17.103572], [5.965265, 6.95468, 17.977465], [5.977533, 4.294284, 18.96499], [7.962341, 6.074571, 19.793895], [5.956159, -1.05911, 20.676543], [5.995774, 1.697319, 0.946642], [8.000362, 3.469978, 1.791266], [7.993655, 0.834715, 2.726052], [5.995543, 2.61256, 3.665972], [5.998897, -0.059766, 4.338455], [6.086797, 6.034378, 15.069577], [7.976409, 8.063772, 13.757221], [6.057507, 0.942327, 12.912345], [5.942697, 7.22094, 12.132383], [7.977525, 0.038465, 11.070017], [3.985826, 6.324015, 10.286995], [5.967973, 8.056853, 9.429327], [7.979088, 0.959164, 8.450903], [7.981841, 7.180596, 7.567286], [5.973907, 0.034063, 6.868714], [7.990239, 1.81223, 5.598751], [1.791672, 3.388178, 16.384326], [1.947668, 0.71673, 17.111555], [7.965191, 2.468584, 18.129761], [7.964001, -0.177957, 18.949213], [1.994593, 1.596711, 19.814282], [7.960484, 3.40846, 20.734493], [7.992941, 6.169987, 0.953986], [2.003329, 7.943302, 1.793417], [2.00437, 5.297552, 2.729459], [7.99281, 7.076664, 3.661585], [7.996476, 4.41039, 4.33768], [7.969617, 1.582185, 15.088545], [1.652082, 3.548381, 13.745572], [7.975191, 5.469455, 12.954021], [7.97673, 2.670117, 11.882201], [1.996868, 4.5582, 11.16724], [5.95092, 1.84944, 10.236644], [7.978787, 3.616073, 9.381206], [1.991213, 5.419699, 8.492217], [1.994154, 2.713888, 7.529603], [7.98176, 4.526021, 6.859272], [1.999766, 6.274487, 5.606223]]}}, {"cell": "Σ5(210) tilt boundary with one Te", "site": "in place of one Al, 0.4 Å from site 3, 12 neighbours at 2.83–3.55 Å and the next at 3.87", "energy_from_the_grain_eV": -1.017, "k_mesh": [6, 6, 3], "energy_eV": -54003.84805272285, "stress_GPa": [[0.5785, -0.0007, -0.0195], [-0.0007, 0.138, 0.1466], [-0.0195, 0.1466, -1.0274]], "total_site_moment_bohr_magnetons": 0.0, "start_made_by": "relaxation in the learned potential PET-OMat", "start_angstrom": {"symbols": ["Al", "Al", "Al", "Al", "Al", "Al", "Al", "Al", "Al", "Al", "Al", "Al", "Al", "Al", "Al", "Al", "Al", "Al", "Al", "Al", "Al", "Al", "Al", "Te", "Al", "Al", "Al", "Al", "Al", "Al", "Al", "Al", "Al", "Al", "Al", "Al", "Al", "Al", "Al", "Al", "Al", "Al", "Al", "Al", "Al", "Al", "Al", "Al", "Al", "Al", "Al", "Al", "Al", "Al", "Al", "Al", "Al", "Al", "Al", "Al", "Al", "Al", "Al", "Al", "Al", "Al", "Al", "Al", "Al", "Al", "Al", "Al", "Al", "Al", "Al", "Al", "Al", "Al", "Al", "Al", "Al", "Al", "Al", "Al", "Al", "Al", "Al", "Al"], "cell": [[7.9864, 0.0, 0.0], [0.0, 8.929067, 0.0], [1.963323, -0.967316, 20.647925]], "positions": [[3.832857, 7.846948, 16.335512], [3.908806, 5.264648, 17.075341], [1.976125, 7.011119, 18.102647], [1.976266, 4.364782, 18.952387], [3.992479, 6.146488, 19.811579], [9.960206, -0.964606, 20.718039], [1.999998, 1.790267, 0.959135], [4.002034, 3.559566, 1.804536], [4.00035, 0.906341, 2.736352], [2.004983, 2.676694, 3.682484], [2.00568, 0.008509, 4.368662], [1.974992, 6.111193, 15.032443], [3.961764, 8.055795, 13.789803], [1.98291, 0.891445, 12.961639], [1.985289, 7.129946, 12.134956], [3.996857, 0.027034, 11.179453], [7.973094, 6.267379, 10.32385], [1.989244, 8.030721, 9.469921], [3.987934, 0.92746, 8.523489], [3.988105, 7.156323, 7.576558], [1.991055, 0.017915, 6.900785], [3.993414, 1.825246, 5.628575], [5.968755, 3.713481, 16.331429], [5.976639, 0.855005, 16.537281], [3.959056, 2.601859, 18.014988], [3.96536, -0.080131, 18.917988], [5.967596, 1.695127, 19.81066], [3.965718, 3.499215, 20.7238], [4.00278, 6.264556, 0.969198], [5.989991, 8.03111, 1.806131], [5.996242, 5.379193, 2.757937], [3.997795, 7.141489, 3.691294], [3.997098, 4.469237, 4.369648], [3.796484, 1.801261, 14.885753], [5.977057, 3.572537, 13.789363], [3.993384, 5.389167, 13.075079], [3.987171, 2.69197, 12.110109], [5.978919, 4.508503, 11.206546], [1.987357, 1.808238, 10.2959], [3.990916, 3.570551, 9.460603], [5.983451, 5.391411, 8.530967], [5.98445, 2.689246, 7.58053], [3.989949, 4.484407, 6.901471], [5.989376, 6.289779, 5.636429], [8.109211, 7.842465, 16.335642], [8.02853, 5.26158, 17.077635], [5.968024, 6.971412, 17.953652], [5.968753, 4.348772, 18.947359], [7.943807, 6.145785, 19.812658], [5.966966, -0.957162, 20.645947], [6.005928, 1.790787, 0.958937], [7.995484, 3.561253, 1.822022], [7.993417, 0.910403, 2.758102], [5.991673, 2.676193, 3.683083], [5.988196, 0.007815, 4.369095], [5.970232, 6.28355, 15.052028], [7.990253, 8.053903, 13.788062], [5.976345, 0.910921, 13.082062], [5.977547, 7.156744, 12.150045], [7.961688, 0.026423, 11.179121], [3.988256, 6.26728, 10.325681], [5.982458, 8.025264, 9.460513], [7.978453, 0.926264, 8.523706], [7.981793, 7.155271, 7.573878], [5.984517, 0.018294, 6.900455], [7.986458, 1.825148, 5.633016], [1.975257, 3.462477, 16.308837], [1.976241, 0.829614, 17.059932], [7.979745, 2.601275, 18.019582], [7.970954, -0.08166, 18.918555], [1.974981, 1.696311, 19.813942], [7.969017, 3.499181, 20.72523], [7.996172, 6.264903, 0.960646], [2.013753, 8.030945, 1.806061], [2.004078, 5.379064, 2.756803], [7.990978, 7.145962, 3.690562], [7.990696, 4.472774, 4.368457], [8.146594, 1.798528, 14.881006], [1.980785, 3.623133, 13.72772], [7.95762, 5.38938, 13.070631], [7.968221, 2.692252, 12.107556], [1.986544, 4.503688, 11.171288], [5.980206, 1.804443, 10.331005], [7.973862, 3.57017, 9.459734], [1.989437, 5.397525, 8.521191], [1.992073, 2.693637, 7.570255], [7.978077, 4.482392, 6.90014], [1.997228, 6.292494, 5.634343]]}, "relaxed_by_dft_angstrom": {"symbols": ["Al", "Al", "Al", "Al", "Al", "Al", "Al", "Al", "Al", "Al", "Al", "Al", "Al", "Al", "Al", "Al", "Al", "Al", "Al", "Al", "Al", "Al", "Al", "Te", "Al", "Al", "Al", "Al", "Al", "Al", "Al", "Al", "Al", "Al", "Al", "Al", "Al", "Al", "Al", "Al", "Al", "Al", "Al", "Al", "Al", "Al", "Al", "Al", "Al", "Al", "Al", "Al", "Al", "Al", "Al", "Al", "Al", "Al", "Al", "Al", "Al", "Al", "Al", "Al", "Al", "Al", "Al", "Al", "Al", "Al", "Al", "Al", "Al", "Al", "Al", "Al", "Al", "Al", "Al", "Al", "Al", "Al", "Al", "Al", "Al", "Al", "Al", "Al"], "cell": [[7.9864, 0.0, 0.0], [0.0, 8.929067, 0.0], [1.963323, -0.967316, 20.647925]], "positions": [[3.881027, 7.844494, 16.346881], [3.917367, 5.258765, 17.090662], [1.974391, 7.017372, 18.063445], [1.973255, 4.37177, 18.954185], [3.973858, 6.147494, 19.813339], [9.958487, -0.970249, 20.700651], [1.997689, 1.776814, 0.967415], [4.000872, 3.545484, 1.800863], [4.000967, 0.908408, 2.740508], [2.003161, 2.681504, 3.68058], [2.003512, 0.013859, 4.371504], [1.980219, 6.110043, 15.073818], [3.969713, 8.056095, 13.790439], [1.985532, 0.907593, 12.95419], [1.986134, 7.138798, 12.150608], [3.990507, 0.032276, 11.172677], [7.97158, 6.267029, 10.327163], [1.987414, 8.024781, 9.476915], [3.988451, 0.924082, 8.516349], [3.986287, 7.155047, 7.589218], [1.988677, 0.019733, 6.906514], [3.995839, 1.835122, 5.627035], [5.966738, 3.715488, 16.321515], [5.970509, 0.902258, 16.581176], [3.946544, 2.608131, 18.042033], [3.949047, -0.084387, 18.940356], [5.966082, 1.694939, 19.829659], [3.962651, 3.494161, 20.725001], [4.001387, 6.241501, 0.964895], [5.988519, 8.020908, 1.802328], [5.997391, 5.374954, 2.748884], [3.999886, 7.151474, 3.684966], [4.000551, 4.483869, 4.365582], [3.810317, 1.789913, 14.877119], [5.978885, 3.581225, 13.772422], [3.986968, 5.388139, 13.059132], [3.982687, 2.694165, 12.10479], [5.979405, 4.50458, 11.192245], [1.98707, 1.808042, 10.291489], [3.990347, 3.567046, 9.457908], [5.980943, 5.392398, 8.517471], [5.983879, 2.691762, 7.575034], [3.984152, 4.489175, 6.89758], [5.99086, 6.305844, 5.639213], [8.058721, 7.845872, 16.347694], [8.020355, 5.258667, 17.086116], [5.967141, 6.975099, 17.974506], [5.966657, 4.37585, 18.953947], [7.959008, 6.147306, 19.809904], [5.966154, -0.978922, 20.663274], [6.005923, 1.777472, 0.966389], [7.993591, 3.556107, 1.814137], [7.994931, 0.906979, 2.74706], [5.996473, 2.682674, 3.678817], [5.997167, 0.013967, 4.365065], [5.974168, 6.230053, 15.040081], [7.987247, 8.055972, 13.791861], [5.980118, 0.916331, 13.03037], [5.979332, 7.155919, 12.142463], [7.968421, 0.032085, 11.174351], [3.988814, 6.266831, 10.323225], [5.981074, 8.026956, 9.464313], [7.973964, 0.925385, 8.518126], [7.979716, 7.155505, 7.59072], [5.983509, 0.022539, 6.897779], [7.986242, 1.836684, 5.627652], [1.977898, 3.455498, 16.32494], [1.977342, 0.810539, 17.037687], [7.988416, 2.60978, 18.035914], [7.985332, -0.083782, 18.938744], [1.972258, 1.692354, 19.813276], [7.967588, 3.493833, 20.722291], [7.994576, 6.261235, 0.952732], [2.013671, 8.022102, 1.806179], [2.004962, 5.375093, 2.750559], [7.992292, 7.14684, 3.67674], [7.993708, 4.477907, 4.36562], [8.139372, 1.785631, 14.875933], [1.984498, 3.616652, 13.744845], [7.968682, 5.389438, 13.06117], [7.976644, 2.695853, 12.104369], [1.987096, 4.505711, 11.170055], [5.98047, 1.801821, 10.316823], [7.970944, 3.568473, 9.460113], [1.98866, 5.392964, 8.523173], [1.989246, 2.692095, 7.575801], [7.981281, 4.491337, 6.898098], [1.997078, 6.306674, 5.638762]]}}, {"cell": "clean Σ9(221) tilt boundary", "dft_version": "0.2.0", "k_mesh": [6, 6, 2], "energy_eV": -51873.95274300951, "stress_GPa": [[0.6653, -0.0, -0.0], [-0.0, 0.4298, -0.0756], [-0.0, -0.0756, -0.1205]], "total_site_moment_bohr_magnetons": 0.0, "start_made_by": "relaxation in the learned potential PET-OMat", "start_angstrom": {"symbols": ["Al", "Al", "Al", "Al", "Al", "Al", "Al", "Al", "Al", "Al", "Al", "Al", "Al", "Al", "Al", "Al", "Al", "Al", "Al", "Al", "Al", "Al", "Al", "Al", "Al", "Al", "Al", "Al", "Al", "Al", "Al", "Al", "Al", "Al", "Al", "Al", "Al", "Al", "Al", "Al", "Al", "Al", "Al", "Al", "Al", "Al", "Al", "Al", "Al", "Al", "Al", "Al", "Al", "Al", "Al", "Al", "Al", "Al", "Al", "Al", "Al", "Al", "Al", "Al", "Al", "Al", "Al", "Al", "Al", "Al", "Al", "Al", "Al", "Al", "Al", "Al", "Al", "Al", "Al", "Al", "Al", "Al", "Al", "Al", "Al", "Al", "Al", "Al", "Al", "Al", "Al", "Al", "Al", "Al", "Al", "Al"], "cell": [[8.470856, 0.0, 0.0], [0.0, 8.470856, 0.0], [-0.0, -1.976533, 22.169873]], "positions": [[0.696981, 6.234235, 17.330133], [2.10879, 0.186205, 16.924385], [0.696981, 1.96728, 18.621892], [2.10879, 4.391044, 18.980704], [0.696981, -1.683618, 19.920353], [2.10879, 0.587889, 20.543976], [0.696981, 2.988031, 21.191383], [2.10879, 5.304702, 21.759375], [0.696981, 1.185464, 0.437215], [2.10879, 3.502134, 1.005208], [0.696981, 5.902277, 1.652615], [2.10879, 8.173784, 2.276238], [0.696981, 2.099122, 3.215887], [2.10879, 4.522885, 3.574698], [0.696981, 6.30396, 5.272205], [2.10879, 0.255931, 4.866457], [0.696981, 2.575184, 16.034259], [2.10879, 4.859469, 15.412936], [0.696981, -1.197228, 14.764753], [2.10879, 1.113983, 14.130154], [0.696981, 3.473735, 13.374828], [2.10879, 5.840253, 12.779496], [0.696981, -0.286709, 12.099228], [2.10879, 2.048191, 11.437266], [0.696981, 4.441974, 10.759324], [2.10879, 6.776875, 10.097363], [0.696981, 0.649913, 9.417095], [2.10879, 3.016431, 8.821762], [0.696981, 5.376183, 8.066436], [2.10879, 7.687393, 7.431838], [0.696981, 1.630697, 6.783655], [2.10879, 3.914982, 6.162332], [3.5206, 6.234235, 17.330133], [4.932409, 0.186205, 16.924385], [3.5206, 1.96728, 18.621892], [4.932409, 4.391044, 18.980704], [3.5206, -1.683618, 19.920353], [4.932409, 0.587889, 20.543976], [3.5206, 2.988031, 21.191383], [4.932409, 5.304702, 21.759375], [3.5206, 1.185464, 0.437215], [4.932409, 3.502134, 1.005208], [3.5206, 5.902277, 1.652615], [4.932409, 8.173784, 2.276238], [3.5206, 2.099122, 3.215887], [4.932409, 4.522885, 3.574698], [3.5206, 6.30396, 5.272205], [4.932409, 0.255931, 4.866457], [3.5206, 2.575184, 16.034259], [4.932409, 4.859469, 15.412936], [3.5206, -1.197228, 14.764753], [4.932409, 1.113983, 14.130154], [3.5206, 3.473735, 13.374828], [4.932409, 5.840253, 12.779496], [3.5206, -0.286709, 12.099228], [4.932409, 2.048191, 11.437266], [3.5206, 4.441974, 10.759324], [4.932409, 6.776875, 10.097363], [3.5206, 0.649913, 9.417095], [4.932409, 3.016431, 8.821762], [3.5206, 5.376183, 8.066436], [4.932409, 7.687393, 7.431838], [3.5206, 1.630697, 6.783655], [4.932409, 3.914982, 6.162332], [6.344218, 6.234235, 17.330133], [7.756028, 0.186205, 16.924385], [6.344218, 1.96728, 18.621892], [7.756028, 4.391044, 18.980704], [6.344218, -1.683618, 19.920353], [7.756028, 0.587889, 20.543976], [6.344218, 2.988031, 21.191383], [7.756028, 5.304702, 21.759375], [6.344218, 1.185464, 0.437215], [7.756028, 3.502134, 1.005208], [6.344218, 5.902277, 1.652615], [7.756028, 8.173784, 2.276238], [6.344218, 2.099122, 3.215887], [7.756028, 4.522885, 3.574698], [6.344218, 6.30396, 5.272205], [7.756028, 0.255931, 4.866457], [6.344218, 2.575184, 16.034259], [7.756028, 4.859469, 15.412936], [6.344218, -1.197228, 14.764753], [7.756028, 1.113983, 14.130154], [6.344218, 3.473735, 13.374828], [7.756028, 5.840253, 12.779496], [6.344218, -0.286709, 12.099228], [7.756028, 2.048191, 11.437266], [6.344218, 4.441974, 10.759324], [7.756028, 6.776875, 10.097363], [6.344218, 0.649913, 9.417095], [7.756028, 3.016431, 8.821762], [6.344218, 5.376183, 8.066436], [7.756028, 7.687393, 7.431838], [6.344218, 1.630697, 6.783655], [7.756028, 3.914982, 6.162332]]}, "relaxed_by_dft_angstrom": {"symbols": ["Al", "Al", "Al", "Al", "Al", "Al", "Al", "Al", "Al", "Al", "Al", "Al", "Al", "Al", "Al", "Al", "Al", "Al", "Al", "Al", "Al", "Al", "Al", "Al", "Al", "Al", "Al", "Al", "Al", "Al", "Al", "Al", "Al", "Al", "Al", "Al", "Al", "Al", "Al", "Al", "Al", "Al", "Al", "Al", "Al", "Al", "Al", "Al", "Al", "Al", "Al", "Al", "Al", "Al", "Al", "Al", "Al", "Al", "Al", "Al", "Al", "Al", "Al", "Al", "Al", "Al", "Al", "Al", "Al", "Al", "Al", "Al", "Al", "Al", "Al", "Al", "Al", "Al", "Al", "Al", "Al", "Al", "Al", "Al", "Al", "Al", "Al", "Al", "Al", "Al", "Al", "Al", "Al", "Al", "Al", "Al"], "cell": [[8.470856, 0.0, 0.0], [0.0, 8.470856, 0.0], [0.0, -1.976533, 22.169873]], "positions": [[0.696981, 6.229001, 17.336479], [2.10879, 0.177222, 16.872557], [0.696981, 1.940327, 18.605692], [2.10879, 4.371226, 19.00581], [0.696981, -1.684727, 19.921226], [2.10879, 0.599334, 20.554629], [0.696981, 2.985345, 21.175423], [2.10879, 5.308832, 21.767718], [0.696981, 1.181334, 0.428872], [2.10879, 3.50482, 1.021167], [0.696981, 5.890831, 1.641961], [2.10879, 8.174893, 2.275364], [0.696981, 2.118939, 3.190781], [2.10879, 4.549839, 3.590899], [0.696981, 6.312944, 5.324033], [2.10879, 0.261165, 4.860111], [0.696981, 2.576846, 16.02574], [2.10879, 4.871409, 15.406802], [0.696981, -1.206397, 14.759712], [2.10879, 1.113511, 14.11714], [0.696981, 3.477314, 13.383515], [2.10879, 5.834682, 12.773413], [0.696981, -0.284554, 12.097152], [2.10879, 2.055143, 11.438552], [0.696981, 4.435023, 10.758039], [2.10879, 6.774719, 10.099438], [0.696981, 0.655483, 9.423177], [2.10879, 3.012851, 8.813076], [0.696981, 5.376655, 8.079451], [2.10879, 7.696562, 7.436878], [0.696981, 1.618757, 6.789789], [2.10879, 3.913319, 6.170851], [3.5206, 6.229001, 17.336479], [4.932409, 0.177222, 16.872557], [3.5206, 1.940327, 18.605692], [4.932409, 4.371226, 19.00581], [3.5206, -1.684727, 19.921226], [4.932409, 0.599334, 20.554629], [3.5206, 2.985345, 21.175423], [4.932409, 5.308832, 21.767718], [3.5206, 1.181334, 0.428872], [4.932409, 3.50482, 1.021167], [3.5206, 5.890831, 1.641961], [4.932409, 8.174893, 2.275364], [3.5206, 2.118939, 3.190781], [4.932409, 4.549839, 3.590899], [3.5206, 6.312944, 5.324033], [4.932409, 0.261165, 4.860111], [3.5206, 2.576846, 16.02574], [4.932409, 4.871409, 15.406802], [3.5206, -1.206397, 14.759712], [4.932409, 1.113511, 14.11714], [3.5206, 3.477314, 13.383515], [4.932409, 5.834682, 12.773413], [3.5206, -0.284554, 12.097152], [4.932409, 2.055143, 11.438552], [3.5206, 4.435023, 10.758039], [4.932409, 6.774719, 10.099438], [3.5206, 0.655483, 9.423177], [4.932409, 3.012851, 8.813076], [3.5206, 5.376655, 8.079451], [4.932409, 7.696562, 7.436878], [3.5206, 1.618757, 6.789789], [4.932409, 3.913319, 6.170851], [6.344218, 6.229001, 17.336479], [7.756028, 0.177222, 16.872557], [6.344218, 1.940327, 18.605692], [7.756028, 4.371226, 19.00581], [6.344218, -1.684727, 19.921226], [7.756028, 0.599334, 20.554629], [6.344218, 2.985345, 21.175423], [7.756028, 5.308832, 21.767718], [6.344218, 1.181334, 0.428872], [7.756028, 3.50482, 1.021167], [6.344218, 5.890831, 1.641961], [7.756028, 8.174893, 2.275364], [6.344218, 2.118939, 3.190781], [7.756028, 4.549839, 3.590899], [6.344218, 6.312944, 5.324033], [7.756028, 0.261165, 4.860111], [6.344218, 2.576846, 16.02574], [7.756028, 4.871409, 15.406802], [6.344218, -1.206397, 14.759712], [7.756028, 1.113511, 14.11714], [6.344218, 3.477314, 13.383515], [7.756028, 5.834682, 12.773413], [6.344218, -0.284554, 12.097152], [7.756028, 2.055143, 11.438552], [6.344218, 4.435023, 10.758039], [7.756028, 6.774719, 10.099438], [6.344218, 0.655483, 9.423177], [7.756028, 3.012851, 8.813076], [6.344218, 5.376655, 8.079451], [7.756028, 7.696562, 7.436878], [6.344218, 1.618757, 6.789789], [7.756028, 3.913319, 6.170851]]}}, {"cell": "Σ9(221) tilt boundary with one Te", "site": "in place of one Al, 1.2 Å from site 4, with like sites only 2.82 Å apart, 5 neighbours at 2.69–3.05 Å and the next at 3.22", "energy_from_the_grain_eV": -1.045, "k_mesh": [6, 6, 2], "energy_eV": -58327.60177729871, "stress_GPa": [[-0.1972, 0.0478, -0.023], [0.0478, -0.6743, 0.292], [-0.023, 0.292, -1.3143]], "total_site_moment_bohr_magnetons": 0.0, "start_made_by": "relaxation in the learned potential PET-OMat", "start_angstrom": {"symbols": ["Al", "Al", "Al", "Al", "Al", "Al", "Al", "Al", "Al", "Al", "Al", "Al", "Al", "Al", "Al", "Al", "Al", "Al", "Al", "Al", "Al", "Al", "Al", "Al", "Al", "Al", "Al", "Al", "Al", "Al", "Al", "Al", "Al", "Al", "Al", "Al", "Al", "Al", "Al", "Al", "Al", "Al", "Al", "Al", "Al", "Al", "Al", "Al", "Al", "Al", "Al", "Al", "Al", "Al", "Al", "Al", "Al", "Al", "Al", "Al", "Al", "Al", "Al", "Al", "Al", "Al", "Al", "Te", "Al", "Al", "Al", "Al", "Al", "Al", "Al", "Al", "Al", "Al", "Al", "Al", "Al", "Al", "Al", "Al", "Al", "Al", "Al", "Al", "Al", "Al", "Al", "Al", "Al", "Al", "Al", "Al"], "cell": [[8.470856, 0.0, 0.0], [0.0, 8.470856, 0.0], [0.0, -1.976533, 22.169873]], "positions": [[0.658378, 6.497118, 17.317183], [2.139192, 0.285952, 16.622675], [0.726056, 1.480681, 18.640519], [1.475895, 4.116954, 18.564111], [0.765085, -1.856188, 19.96422], [2.157861, 0.420227, 20.731158], [0.765234, 2.841233, 21.141423], [2.154804, 5.147488, 21.770309], [0.76226, 0.983474, 0.558081], [2.147327, 3.373608, 1.103421], [0.751683, 5.740962, 1.637679], [2.166, 7.969035, 2.400061], [0.743758, 2.060188, 3.212398], [2.153889, 4.51448, 3.634329], [0.726355, 6.371348, 5.294336], [2.138459, 0.31901, 4.906165], [0.721399, 2.74014, 16.112173], [2.082946, 5.037884, 15.449349], [0.719412, -1.109574, 14.639111], [2.123691, 1.293969, 14.094372], [0.711641, 3.617903, 13.428026], [2.122979, 5.933638, 12.729181], [0.717956, -0.155519, 12.055332], [2.123035, 2.191379, 11.437844], [0.71303, 4.537487, 10.75899], [2.126077, 6.878216, 10.092995], [0.717981, 0.758061, 9.413855], [2.129219, 3.107734, 8.822544], [0.71875, 5.473554, 8.095422], [2.130799, 7.773993, 7.438961], [0.719743, 1.707702, 6.805553], [2.128711, 4.007421, 6.214049], [3.502099, 6.439376, 17.340225], [4.883025, 0.350001, 16.519247], [3.562171, 1.518714, 18.668687], [4.136429, 4.205426, 18.920574], [3.59272, -1.781091, 19.988021], [4.954151, 0.454165, 20.820741], [3.568937, 2.803197, 21.202079], [4.984836, 5.136978, 21.75417], [3.559102, 0.979529, 0.555039], [4.965466, 3.360068, 1.168867], [3.578451, 5.751715, 1.636469], [4.987181, 7.981764, 2.378107], [3.555816, 2.063426, 3.21528], [4.967534, 4.512337, 3.657106], [3.545704, 6.370505, 5.293257], [4.961043, 0.316585, 4.898771], [3.528351, 2.805457, 16.208928], [4.943031, 5.043029, 15.451975], [3.515969, -1.11867, 14.653766], [4.918589, 1.278203, 14.011623], [3.530561, 3.61943, 13.449103], [4.940923, 5.930486, 12.743881], [3.528551, -0.158625, 12.059144], [4.93935, 2.190235, 11.412768], [3.535033, 4.535555, 10.761533], [4.946154, 6.87982, 10.097096], [3.537089, 0.75683, 9.412722], [4.951252, 3.109987, 8.819333], [3.540038, 5.47346, 8.09577], [4.953297, 7.774801, 7.439866], [3.54466, 1.707683, 6.803127], [4.953255, 4.008282, 6.222535], [6.323985, 6.618012, 17.334163], [7.824883, 0.34976, 16.495245], [6.384809, 1.001323, 18.647381], [6.794499, 3.818406, 18.637664], [6.421166, -1.73039, 19.992975], [7.868848, 0.450634, 20.808949], [6.41062, 2.771276, 21.273597], [7.788659, 5.16618, 21.813921], [6.394106, 1.006389, 0.560152], [7.811972, 3.365098, 1.161553], [6.393431, 5.738682, 1.682302], [7.815018, 7.974727, 2.382027], [6.38777, 2.058535, 3.222251], [7.807144, 4.512264, 3.656755], [6.371078, 6.373089, 5.289884], [7.78714, 0.316871, 4.900367], [6.344693, 2.688388, 16.016552], [7.732785, 5.048009, 15.416101], [6.346078, -1.087816, 14.643469], [7.773543, 1.279337, 13.99506], [6.351998, 3.608058, 13.391828], [7.768133, 5.934076, 12.737462], [6.355794, -0.164764, 12.049194], [7.770611, 2.190388, 11.40837], [6.357844, 4.542761, 10.752641], [7.774974, 6.880776, 10.0947], [6.361737, 0.757171, 9.412255], [7.776567, 3.110791, 8.81954], [6.364691, 5.47656, 8.095211], [7.778127, 7.775618, 7.440981], [6.367387, 1.70551, 6.804624], [7.775162, 4.008043, 6.221705]]}, "relaxed_by_dft_angstrom": {"symbols": ["Al", "Al", "Al", "Al", "Al", "Al", "Al", "Al", "Al", "Al", "Al", "Al", "Al", "Al", "Al", "Al", "Al", "Al", "Al", "Al", "Al", "Al", "Al", "Al", "Al", "Al", "Al", "Al", "Al", "Al", "Al", "Al", "Al", "Al", "Al", "Al", "Al", "Al", "Al", "Al", "Al", "Al", "Al", "Al", "Al", "Al", "Al", "Al", "Al", "Al", "Al", "Al", "Al", "Al", "Al", "Al", "Al", "Al", "Al", "Al", "Al", "Al", "Al", "Al", "Al", "Al", "Al", "Te", "Al", "Al", "Al", "Al", "Al", "Al", "Al", "Al", "Al", "Al", "Al", "Al", "Al", "Al", "Al", "Al", "Al", "Al", "Al", "Al", "Al", "Al", "Al", "Al", "Al", "Al", "Al", "Al"], "cell": [[8.470856, 0.0, 0.0], [0.0, 8.470856, 0.0], [0.0, -1.976533, 22.169873]], "positions": [[0.685932, 6.484991, 17.288329], [2.140982, 0.281111, 16.690416], [0.725526, 1.520486, 18.656101], [1.48481, 4.134624, 18.489042], [0.756629, -1.873505, 19.956508], [2.15102, 0.403409, 20.717455], [0.778519, 2.84915, 21.15377], [2.160346, 5.149561, 21.777607], [0.759437, 0.997165, 0.5565], [2.145897, 3.373686, 1.091043], [0.755592, 5.754852, 1.64677], [2.165262, 7.989005, 2.39015], [0.741592, 2.044391, 3.224822], [2.154309, 4.492888, 3.62616], [0.726078, 6.365618, 5.305877], [2.135568, 0.305636, 4.908505], [0.729181, 2.716213, 16.099718], [2.099521, 5.00919, 15.423228], [0.723013, -1.095083, 14.651481], [2.121191, 1.279268, 14.104984], [0.710229, 3.614116, 13.40482], [2.1252, 5.945255, 12.738679], [0.716034, -0.155665, 12.060447], [2.121179, 2.18054, 11.438768], [0.711127, 4.541147, 10.760412], [2.124892, 6.874178, 10.092083], [0.71687, 0.760421, 9.416588], [2.125348, 3.114539, 8.824039], [0.716754, 5.471071, 8.086816], [2.129357, 7.775043, 7.443806], [0.718405, 1.706661, 6.80383], [2.124716, 4.005755, 6.210809], [3.517903, 6.415824, 17.315006], [4.890915, 0.329708, 16.599292], [3.544055, 1.556602, 18.687266], [4.113236, 4.219827, 18.934708], [3.5736, -1.786783, 19.97906], [4.947374, 0.429778, 20.797636], [3.57516, 2.796085, 21.235736], [4.969556, 5.15123, 21.767806], [3.560029, 0.996567, 0.560431], [4.969023, 3.374264, 1.138202], [3.576122, 5.768654, 1.657279], [4.993936, 8.000456, 2.378993], [3.559831, 2.044835, 3.230075], [4.969389, 4.500203, 3.641607], [3.547082, 6.362626, 5.300963], [4.959588, 0.304793, 4.905697], [3.538513, 2.769608, 16.181799], [4.938632, 5.025078, 15.412163], [3.522149, -1.101197, 14.661443], [4.922093, 1.275375, 14.046722], [3.53068, 3.614066, 13.415562], [4.948016, 5.949324, 12.74388], [3.533377, -0.159811, 12.063664], [4.941673, 2.180303, 11.420735], [3.538333, 4.53955, 10.764537], [4.94723, 6.878286, 10.0874], [3.532877, 0.760016, 9.417579], [4.945302, 3.115143, 8.822877], [3.536272, 5.471529, 8.089454], [4.948853, 7.773297, 7.444062], [3.540034, 1.706584, 6.800829], [4.949128, 4.00245, 6.212681], [6.346845, 6.594535, 17.311768], [7.821187, 0.338227, 16.581238], [6.373845, 1.058324, 18.671639], [6.75378, 3.855539, 18.592016], [6.411568, -1.731342, 19.991443], [7.867741, 0.432294, 20.781969], [6.415318, 2.780768, 21.267325], [7.798197, 5.172256, 21.822803], [6.393222, 1.023398, 0.561258], [7.809917, 3.376649, 1.130551], [6.393428, 5.75745, 1.678964], [7.816463, 7.991036, 2.383276], [6.39024, 2.045263, 3.236705], [7.809279, 4.504959, 3.638333], [6.372367, 6.373787, 5.296499], [7.78465, 0.309511, 4.908703], [6.353012, 2.670929, 16.022209], [7.752875, 5.029003, 15.392241], [6.352343, -1.074194, 14.654901], [7.769313, 1.27112, 14.02919], [6.354296, 3.610535, 13.380429], [7.769317, 5.952729, 12.739721], [6.358559, -0.161407, 12.052146], [7.768269, 2.180975, 11.412676], [6.359381, 4.548306, 10.752883], [7.774045, 6.881029, 10.086009], [6.359569, 0.760033, 9.415825], [7.772763, 3.115246, 8.819199], [6.362154, 5.474888, 8.082383], [7.77736, 7.775157, 7.44535], [6.362894, 1.704066, 6.802444], [7.77095, 4.000918, 6.207706]]}}, {"cell": "Σ9(221) tilt boundary with one Te", "site": "interstitial, with like sites only 2.81 Å apart, 6 neighbours at 2.70–3.02 Å and the next at 3.55", "energy_from_the_grain_eV": -1.04, "k_mesh": [6, 6, 2], "energy_eV": -58867.777139038626, "stress_GPa": [[-0.67, -0.0, -0.0], [-0.0, -1.5079, 0.0294], [-0.0, 0.0294, -2.6373]], "total_site_moment_bohr_magnetons": 0.0, "start_made_by": "relaxation in the learned potential PET-OMat", "start_angstrom": {"symbols": ["Al", "Al", "Al", "Al", "Al", "Al", "Al", "Al", "Al", "Al", "Al", "Al", "Al", "Al", "Al", "Al", "Al", "Al", "Al", "Al", "Al", "Al", "Al", "Al", "Al", "Al", "Al", "Al", "Al", "Al", "Al", "Al", "Al", "Al", "Al", "Al", "Al", "Al", "Al", "Al", "Al", "Al", "Al", "Al", "Al", "Al", "Al", "Al", "Al", "Al", "Al", "Al", "Al", "Al", "Al", "Al", "Al", "Al", "Al", "Al", "Al", "Al", "Al", "Al", "Al", "Al", "Al", "Al", "Al", "Al", "Al", "Al", "Al", "Al", "Al", "Al", "Al", "Al", "Al", "Al", "Al", "Al", "Al", "Al", "Al", "Al", "Al", "Al", "Al", "Al", "Al", "Al", "Al", "Al", "Al", "Al", "Te"], "cell": [[8.470856, 0.0, 0.0], [0.0, 8.470856, 0.0], [0.0, -1.976533, 22.169873]], "positions": [[0.705603, 6.264627, 17.282023], [2.005699, 0.194003, 16.487858], [0.720126, 1.647002, 18.594712], [1.099141, 4.551321, 19.450508], [0.687586, -1.332997, 19.88604], [2.11835, 0.768866, 20.808644], [0.688589, 2.988106, 21.440094], [2.108355, 5.439424, 21.832808], [0.69642, 1.266526, 0.499769], [2.113663, 3.56347, 1.267778], [0.689071, 6.057208, 1.723689], [2.104303, 8.322546, 2.333015], [0.699214, 2.260798, 3.46407], [2.102055, 4.739169, 3.668958], [0.697297, 6.316802, 5.452046], [2.111465, 0.218117, 4.903681], [0.736212, 2.522804, 15.881151], [2.133216, 4.886053, 15.344197], [0.679856, -1.271556, 14.611453], [2.108755, 1.081404, 13.911743], [0.701361, 3.458386, 13.313377], [2.109555, 5.783477, 12.6895], [0.695347, -0.321414, 12.000087], [2.108505, 2.034953, 11.343858], [0.699495, 4.388899, 10.693079], [2.107794, 6.723814, 10.050476], [0.695196, 0.627178, 9.389202], [2.108775, 2.978494, 8.757315], [0.697139, 5.318625, 8.052831], [2.108886, 7.670059, 7.464798], [0.696767, 1.578353, 6.777486], [2.10973, 3.83996, 6.131673], [3.521074, 6.506766, 17.329911], [5.036448, 0.194003, 16.487858], [3.521074, 0.928035, 18.540587], [5.943006, 4.551321, 19.450508], [3.521074, -1.531287, 20.000476], [4.923797, 0.768866, 20.808644], [3.521074, 3.062373, 21.361417], [4.933792, 5.439424, 21.832808], [3.521074, 1.289056, 0.537254], [4.928484, 3.56347, 1.267778], [3.521074, 6.024582, 1.740995], [4.937844, 8.322546, 2.333015], [3.521074, 2.253092, 3.449364], [4.940092, 4.739169, 3.668958], [3.521074, 6.317056, 5.445591], [4.930682, 0.218117, 4.903681], [3.521074, 2.493977, 15.879195], [4.908931, 4.886053, 15.344197], [3.521074, -1.244111, 14.628528], [4.933392, 1.081404, 13.911743], [3.521074, 3.44903, 13.300705], [4.932592, 5.783477, 12.6895], [3.521074, -0.338758, 11.996106], [4.933642, 2.034953, 11.343858], [3.521074, 4.394802, 10.694448], [4.934353, 6.723814, 10.050476], [3.521074, 0.625257, 9.38784], [4.933372, 2.978494, 8.757315], [3.521074, 5.32002, 8.051131], [4.933261, 7.670059, 7.464798], [3.521074, 1.578801, 6.782637], [4.932417, 3.83996, 6.131673], [6.336545, 6.264627, 17.282023], [7.756502, 0.10698, 16.706191], [6.322021, 1.647002, 18.594712], [7.756502, 3.831566, 17.729342], [6.354561, -1.332997, 19.88604], [7.756502, 0.786971, 20.783081], [6.353558, 2.988106, 21.440094], [7.756502, 5.44579, 21.701258], [6.345727, 1.266526, 0.499769], [7.756502, 3.533095, 1.286488], [6.353076, 6.057208, 1.723689], [7.756502, 8.335464, 2.319843], [6.342933, 2.260798, 3.46407], [7.756502, 4.742499, 3.668124], [6.34485, 6.316802, 5.452046], [7.756502, 0.215354, 4.894908], [6.305935, 2.522804, 15.881151], [7.756502, 4.892974, 15.234972], [6.362291, -1.271556, 14.611453], [7.756502, 1.077988, 14.009964], [6.340786, 3.458386, 13.313377], [7.756502, 5.798041, 12.634513], [6.3468, -0.321414, 12.000087], [7.756502, 2.033607, 11.381669], [6.342652, 4.388899, 10.693079], [7.756502, 6.728051, 10.036986], [6.346951, 0.627178, 9.389202], [7.756502, 2.972502, 8.76554], [6.345008, 5.318625, 8.052831], [7.756502, 7.673381, 7.455795], [6.34538, 1.578353, 6.777486], [7.756502, 3.83933, 6.135603], [3.521074, 3.768869, 18.455423]]}, "relaxed_by_dft_angstrom": {"symbols": ["Al", "Al", "Al", "Al", "Al", "Al", "Al", "Al", "Al", "Al", "Al", "Al", "Al", "Al", "Al", "Al", "Al", "Al", "Al", "Al", "Al", "Al", "Al", "Al", "Al", "Al", "Al", "Al", "Al", "Al", "Al", "Al", "Al", "Al", "Al", "Al", "Al", "Al", "Al", "Al", "Al", "Al", "Al", "Al", "Al", "Al", "Al", "Al", "Al", "Al", "Al", "Al", "Al", "Al", "Al", "Al", "Al", "Al", "Al", "Al", "Al", "Al", "Al", "Al", "Al", "Al", "Al", "Al", "Al", "Al", "Al", "Al", "Al", "Al", "Al", "Al", "Al", "Al", "Al", "Al", "Al", "Al", "Al", "Al", "Al", "Al", "Al", "Al", "Al", "Al", "Al", "Al", "Al", "Al", "Al", "Al", "Te"], "cell": [[8.470856, 0.0, 0.0], [0.0, 8.470856, 0.0], [0.0, -1.976533, 22.169873]], "positions": [[0.692747, 6.277763, 17.280423], [2.033881, 0.185743, 16.544545], [0.709418, 1.614143, 18.606848], [1.143858, 4.556535, 19.429276], [0.696161, -1.357973, 19.909546], [2.111053, 0.748624, 20.80855], [0.68517, 2.990215, 21.453006], [2.090602, 5.457069, 21.844503], [0.693257, 1.291193, 0.526259], [2.11431, 3.578486, 1.248122], [0.689406, 6.072791, 1.733389], [2.107643, 8.339536, 2.337735], [0.699412, 2.260227, 3.499817], [2.103207, 4.730538, 3.639364], [0.697755, 6.30199, 5.399228], [2.112794, 0.204873, 4.909134], [0.728744, 2.512414, 15.91016], [2.112097, 4.874639, 15.335114], [0.682201, -1.257098, 14.615114], [2.110242, 1.087518, 13.938446], [0.698547, 3.458212, 13.310607], [2.109943, 5.793694, 12.68512], [0.697397, -0.321511, 12.000918], [2.110181, 2.03265, 11.346727], [0.700956, 4.389633, 10.694636], [2.107659, 6.724729, 10.041282], [0.694708, 0.623504, 9.386136], [2.109135, 2.979415, 8.75203], [0.697071, 5.315918, 8.037337], [2.10556, 7.663563, 7.452106], [0.696085, 1.579663, 6.76827], [2.110276, 3.833598, 6.100484], [3.521074, 6.48905, 17.30757], [5.008266, 0.185743, 16.544545], [3.521074, 0.957413, 18.57514], [5.898289, 4.556535, 19.429276], [3.521074, -1.519624, 20.011088], [4.931094, 0.748624, 20.80855], [3.521074, 3.080825, 21.359077], [4.951546, 5.457069, 21.844503], [3.521074, 1.307241, 0.55648], [4.927837, 3.578486, 1.248122], [3.521074, 6.048861, 1.722066], [4.934505, 8.339536, 2.337735], [3.521074, 2.26255, 3.501929], [4.93894, 4.730538, 3.639364], [3.521074, 6.302287, 5.402479], [4.929353, 0.204873, 4.909134], [3.521074, 2.490435, 15.894197], [4.93005, 4.874639, 15.335114], [3.521074, -1.245655, 14.623521], [4.931905, 1.087518, 13.938446], [3.521074, 3.454776, 13.304034], [4.932204, 5.793694, 12.68512], [3.521074, -0.332421, 11.992297], [4.931966, 2.03265, 11.346727], [3.521074, 4.398086, 10.696223], [4.934488, 6.724729, 10.041282], [3.521074, 0.622782, 9.386203], [4.933012, 2.979415, 8.75203], [3.521074, 5.317619, 8.03264], [4.936587, 7.663563, 7.452106], [3.521074, 1.580724, 6.773555], [4.931871, 3.833598, 6.100484], [6.3494, 6.277763, 17.280423], [7.756502, 0.124121, 16.691347], [6.332729, 1.614143, 18.606848], [7.756502, 3.837436, 17.746901], [6.345986, -1.357973, 19.909546], [7.756502, 0.761994, 20.776601], [6.356978, 2.990215, 21.453006], [7.756502, 5.429823, 21.700481], [6.34889, 1.291193, 0.526259], [7.756502, 3.549945, 1.268608], [6.352742, 6.072791, 1.733389], [7.756502, 8.340328, 2.312721], [6.342735, 2.260227, 3.499817], [7.756502, 4.720149, 3.649315], [6.344392, 6.30199, 5.399228], [7.756502, 0.206296, 4.893289], [6.313403, 2.512414, 15.91016], [7.756502, 4.872452, 15.269016], [6.359946, -1.257098, 14.615114], [7.756502, 1.09505, 14.008236], [6.3436, 3.458212, 13.310607], [7.756502, 5.802425, 12.651405], [6.34475, -0.321511, 12.000918], [7.756502, 2.032108, 11.375684], [6.341192, 4.389633, 10.694636], [7.756502, 6.722523, 10.036665], [6.34744, 0.623504, 9.386136], [7.756502, 2.97281, 8.75769], [6.345077, 5.315918, 8.037337], [7.756502, 7.662191, 7.442989], [6.346062, 1.579663, 6.76827], [7.756502, 3.841352, 6.119051], [3.521074, 3.769571, 18.414764]]}}, {"cell": "Σ9(221) tilt boundary with one Te", "site": "in place of one Al, with the grains slid, 8 neighbours at 2.68–3.07 Å and the next at 3.40", "energy_from_the_grain_eV": -0.868, "k_mesh": [6, 6, 2], "energy_eV": -58327.45308572595, "stress_GPa": [[0.1025, -0.0, -0.0], [-0.0, -0.2356, -0.1317], [-0.0, -0.1317, -1.0288]], "total_site_moment_bohr_magnetons": 0.0, "start_made_by": "relaxation in the learned potential PET-OMat", "start_angstrom": {"symbols": ["Al", "Al", "Al", "Al", "Al", "Al", "Al", "Al", "Al", "Al", "Al", "Al", "Al", "Al", "Al", "Al", "Al", "Al", "Al", "Al", "Al", "Al", "Al", "Al", "Al", "Al", "Al", "Al", "Al", "Al", "Al", "Al", "Te", "Al", "Al", "Al", "Al", "Al", "Al", "Al", "Al", "Al", "Al", "Al", "Al", "Al", "Al", "Al", "Al", "Al", "Al", "Al", "Al", "Al", "Al", "Al", "Al", "Al", "Al", "Al", "Al", "Al", "Al", "Al", "Al", "Al", "Al", "Al", "Al", "Al", "Al", "Al", "Al", "Al", "Al", "Al", "Al", "Al", "Al", "Al", "Al", "Al", "Al", "Al", "Al", "Al", "Al", "Al", "Al", "Al", "Al", "Al", "Al", "Al", "Al", "Al"], "cell": [[8.470856, 0.0, 0.0], [0.0, 8.470856, 0.0], [0.0, -1.976533, 22.169873]], "positions": [[0.633204, 6.584634, 17.34949], [2.095178, 0.511835, 16.587082], [0.685052, 1.599639, 18.687524], [2.083311, 3.917409, 19.168401], [0.690681, -2.287181, 19.983545], [2.10792, 0.073292, 20.568518], [0.680468, 2.498541, 21.245851], [2.076131, 4.755932, 21.987894], [0.695855, 0.642715, 0.450273], [2.101346, 3.014799, 1.01282], [0.687011, 5.349538, 1.794102], [2.103354, 7.65725, 2.44287], [0.697804, 1.646, 3.027677], [2.106243, 3.942495, 3.666933], [0.693905, 6.279098, 4.701386], [2.104675, 0.230628, 4.948018], [0.720625, 2.944145, 16.219517], [2.083295, 5.190628, 15.340811], [0.717006, -0.926539, 14.708054], [2.110759, 1.517442, 14.084191], [0.679503, 3.796343, 13.419591], [2.106046, 6.150543, 12.728268], [0.693721, 0.082965, 12.109983], [2.104962, 2.414495, 11.419631], [0.692855, 4.757231, 10.755909], [2.106378, 7.133205, 10.155377], [0.697109, 1.016494, 9.412062], [2.108181, 3.3303, 8.780863], [0.697423, 5.748595, 8.149683], [2.109746, 8.028414, 7.509785], [0.697335, 1.950793, 6.663464], [2.109026, 4.373092, 6.247834], [3.521544, 6.497554, 17.58177], [4.94791, 0.511835, 16.587082], [3.521544, 1.591762, 18.67176], [4.959777, 3.917409, 19.168401], [3.521544, -2.306923, 20.226071], [4.935167, 0.073292, 20.568518], [3.521544, 2.49008, 21.263931], [4.966956, 4.755932, 21.987894], [3.521544, 0.657766, 0.538784], [4.941742, 3.014799, 1.01282], [3.521544, 5.350494, 1.78538], [4.939734, 7.65725, 2.44287], [3.521544, 1.661628, 3.066815], [4.936844, 3.942495, 3.666933], [3.521544, 6.279157, 4.700562], [4.938412, 0.230628, 4.948018], [3.521544, 2.970161, 16.180224], [4.959792, 5.190628, 15.340811], [3.521544, -0.886217, 14.646704], [4.932328, 1.517442, 14.084191], [3.521544, 3.814722, 13.396725], [4.937041, 6.150543, 12.728268], [3.521544, 0.08861, 12.081353], [4.938126, 2.414495, 11.419631], [3.521544, 4.753838, 10.745522], [4.936709, 7.133205, 10.155377], [3.521544, 1.021221, 9.405861], [4.934907, 3.3303, 8.780863], [3.521544, 5.748568, 8.147175], [4.933341, 8.028414, 7.509785], [3.521544, 1.952351, 6.65662], [4.934061, 4.373092, 6.247834], [6.409884, 6.584634, 17.34949], [7.756972, 0.427122, 16.646803], [6.358035, 1.599639, 18.687524], [7.756972, 4.175469, 18.476268], [6.352406, -2.287181, 19.983545], [7.756972, 0.08155, 20.54815], [6.36262, 2.498541, 21.245851], [7.756972, 4.786775, 21.915713], [6.347233, 0.642715, 0.450273], [7.756972, 3.005332, 1.01901], [6.356076, 5.349538, 1.794102], [7.756972, 7.664432, 2.4164], [6.345283, 1.646, 3.027677], [7.756972, 3.928585, 3.68166], [6.349182, 6.279098, 4.701386], [7.756972, 0.235151, 4.942973], [6.322462, 2.944145, 16.219517], [7.756972, 5.165023, 15.448402], [6.326082, -0.926539, 14.708054], [7.756972, 1.479849, 14.14487], [6.363585, 3.796343, 13.419591], [7.756972, 6.153745, 12.775277], [6.349367, 0.082965, 12.109983], [7.756972, 2.40478, 11.425136], [6.350232, 4.757231, 10.755909], [7.756972, 7.132456, 10.166305], [6.345978, 1.016494, 9.412062], [7.756972, 3.32744, 8.784911], [6.345664, 5.748595, 8.149683], [7.756972, 8.027243, 7.508481], [6.345753, 1.950793, 6.663464], [7.756972, 4.372681, 6.254683]]}, "relaxed_by_dft_angstrom": {"symbols": ["Al", "Al", "Al", "Al", "Al", "Al", "Al", "Al", "Al", "Al", "Al", "Al", "Al", "Al", "Al", "Al", "Al", "Al", "Al", "Al", "Al", "Al", "Al", "Al", "Al", "Al", "Al", "Al", "Al", "Al", "Al", "Al", "Te", "Al", "Al", "Al", "Al", "Al", "Al", "Al", "Al", "Al", "Al", "Al", "Al", "Al", "Al", "Al", "Al", "Al", "Al", "Al", "Al", "Al", "Al", "Al", "Al", "Al", "Al", "Al", "Al", "Al", "Al", "Al", "Al", "Al", "Al", "Al", "Al", "Al", "Al", "Al", "Al", "Al", "Al", "Al", "Al", "Al", "Al", "Al", "Al", "Al", "Al", "Al", "Al", "Al", "Al", "Al", "Al", "Al", "Al", "Al", "Al", "Al", "Al", "Al"], "cell": [[8.470856, 0.0, 0.0], [0.0, 8.470856, 0.0], [0.0, -1.976533, 22.169873]], "positions": [[0.633065, 6.607443, 17.353485], [2.093388, 0.523824, 16.648131], [0.683888, 1.629859, 18.695189], [2.086252, 3.915929, 19.147948], [0.685783, -2.293885, 19.982811], [2.103033, 0.06141, 20.56011], [0.685602, 2.504114, 21.250295], [2.087685, 4.772616, 21.969031], [0.698299, 0.655863, 0.452702], [2.104224, 3.022152, 1.004015], [0.692099, 5.369742, 1.786999], [2.10429, 7.670984, 2.450169], [0.697671, 1.622496, 3.052641], [2.106175, 3.924642, 3.643682], [0.694972, 6.288741, 4.62809], [2.107643, 0.245888, 4.96506], [0.721616, 2.92105, 16.211202], [2.077, 5.166381, 15.359687], [0.710484, -0.92049, 14.718127], [2.110861, 1.509796, 14.100823], [0.686471, 3.797321, 13.422563], [2.106731, 6.146122, 12.746417], [0.696303, 0.068517, 12.114294], [2.103717, 2.404018, 11.428461], [0.694921, 4.758312, 10.767976], [2.106013, 7.120788, 10.151573], [0.694921, 1.003755, 9.422669], [2.108206, 3.335496, 8.795024], [0.696461, 5.73183, 8.142752], [2.109286, 8.013194, 7.510551], [0.698888, 1.961793, 6.697496], [2.108379, 4.368829, 6.233103], [3.521544, 6.523839, 17.507273], [4.949699, 0.523824, 16.648131], [3.521544, 1.606796, 18.688952], [4.956836, 3.915929, 19.147948], [3.521544, -2.303668, 20.161893], [4.940054, 0.06141, 20.56011], [3.521544, 2.495285, 21.266759], [4.955402, 4.772616, 21.969031], [3.521544, 0.663906, 0.514456], [4.938864, 3.022152, 1.004015], [3.521544, 5.370208, 1.786868], [4.938798, 7.670984, 2.450169], [3.521544, 1.638035, 3.076342], [4.936912, 3.924642, 3.643682], [3.521544, 6.285601, 4.622939], [4.935445, 0.245888, 4.96506], [3.521544, 2.951756, 16.199068], [4.966088, 5.166381, 15.359687], [3.521544, -0.867274, 14.628713], [4.932227, 1.509796, 14.100823], [3.521544, 3.809205, 13.39629], [4.936356, 6.146122, 12.746417], [3.521544, 0.078531, 12.079713], [4.939371, 2.404018, 11.428461], [3.521544, 4.756955, 10.754659], [4.937074, 7.120788, 10.151573], [3.521544, 1.011183, 9.413234], [4.934881, 3.335496, 8.795024], [3.521544, 5.732278, 8.138522], [4.933802, 8.013194, 7.510551], [3.521544, 1.965574, 6.69343], [4.934709, 4.368829, 6.233103], [6.410023, 6.607443, 17.353485], [7.756972, 0.452199, 16.695544], [6.359199, 1.629859, 18.695189], [7.756972, 4.185088, 18.402031], [6.357305, -2.293885, 19.982811], [7.756972, 0.07844, 20.541318], [6.357485, 2.504114, 21.250295], [7.756972, 4.788529, 21.915007], [6.344789, 0.655863, 0.452702], [7.756972, 3.010661, 1.009842], [6.350988, 5.369742, 1.786999], [7.756972, 7.673817, 2.426749], [6.345416, 1.622496, 3.052641], [7.756972, 3.916239, 3.653508], [6.348116, 6.288741, 4.62809], [7.756972, 0.2512, 4.962842], [6.321471, 2.92105, 16.211202], [7.756972, 5.161016, 15.462067], [6.332604, -0.92049, 14.718127], [7.756972, 1.472078, 14.150628], [6.356616, 3.797321, 13.422563], [7.756972, 6.14749, 12.786757], [6.346784, 0.068517, 12.114294], [7.756972, 2.39412, 11.437653], [6.348167, 4.758312, 10.767976], [7.756972, 7.124909, 10.162515], [6.348167, 1.003755, 9.422669], [7.756972, 3.331603, 8.796155], [6.346626, 5.73183, 8.142752], [7.756972, 8.011675, 7.510672], [6.3442, 1.961793, 6.697496], [7.756972, 4.36761, 6.23656]]}}, {"cell": "clean Σ5(100) twist boundary", "dft_version": "0.2.0", "k_mesh": [6, 6, 3], "energy_eV": -54036.166328164334, "stress_GPa": [[-0.0822, -0.0, -0.0], [-0.0, -0.0822, -0.0], [-0.0, -0.0, 0.0607]], "total_site_moment_bohr_magnetons": 0.0, "start_made_by": "relaxation in the learned potential PET-OMat", "start_angstrom": {"symbols": ["Al", "Al", "Al", "Al", "Al", "Al", "Al", "Al", "Al", "Al", "Al", "Al", "Al", "Al", "Al", "Al", "Al", "Al", "Al", "Al", "Al", "Al", "Al", "Al", "Al", "Al", "Al", "Al", "Al", "Al", "Al", "Al", "Al", "Al", "Al", "Al", "Al", "Al", "Al", "Al", "Al", "Al", "Al", "Al", "Al", "Al", "Al", "Al", "Al", "Al", "Al", "Al", "Al", "Al", "Al", "Al", "Al", "Al", "Al", "Al", "Al", "Al", "Al", "Al", "Al", "Al", "Al", "Al", "Al", "Al", "Al", "Al", "Al", "Al", "Al", "Al", "Al", "Al", "Al", "Al", "Al", "Al", "Al", "Al", "Al", "Al", "Al", "Al", "Al", "Al", "Al", "Al", "Al", "Al", "Al", "Al", "Al", "Al", "Al", "Al"], "cell": [[8.470856, -2.823619, 0.0], [2.823619, 8.470856, 0.0], [0.0, 0.0, 20.58118]], "positions": [[8.517348, 2.844556, 16.66995], [2.781932, 2.82742, 16.66995], [2.834589, 5.615518, 16.66995], [8.473259, -2.81125, 16.311256], [8.464691, 0.056458, 16.66995], [9.920621, 4.264508, 18.564726], [4.254542, 4.212245, 18.564726], [7.044739, 1.459731, 18.564726], [1.37866, 1.407468, 18.564726], [9.885069, 1.424179, 18.669781], [8.473259, -2.81125, 0.010575], [8.441166, 0.01329, 0.010575], [8.47418, 2.868081, 0.010575], [2.8251, 2.803895, 0.010575], [2.858114, 5.658686, 0.010575], [1.37866, 1.407468, 2.037605], [9.885069, 1.424179, 1.93255], [9.920621, 4.264508, 2.037605], [4.254542, 4.212245, 2.037605], [7.044739, 1.459731, 2.037605], [2.781932, 2.82742, 3.932381], [2.834589, 5.615518, 3.932381], [5.64964, 2.835988, 4.291075], [8.464691, 0.056458, 3.932381], [8.517348, 2.844556, 3.932381], [3.141691, 6.536823, 14.222971], [8.15759, -0.864847, 14.222971], [7.596043, 3.151658, 14.222971], [9.885069, 1.424179, 14.581665], [3.703238, 2.520319, 14.222971], [7.943236, 1.160232, 12.328196], [1.678159, 2.305965, 12.328196], [9.621122, 3.366012, 12.328196], [3.356045, 4.511744, 12.328196], [5.64964, 2.835988, 12.22314], [9.885069, 1.424179, 10.301166], [3.654588, 2.527399, 10.301166], [3.13461, 6.488174, 10.301166], [8.16467, -0.816198, 10.301166], [7.644692, 3.144577, 10.301166], [3.356045, 4.511744, 8.274135], [8.473259, -2.81125, 8.379191], [7.943236, 1.160232, 8.274135], [1.678159, 2.305965, 8.274135], [9.621122, 3.366012, 8.274135], [8.15759, -0.864847, 6.37936], [7.596043, 3.151658, 6.37936], [9.885069, 1.424179, 6.020666], [3.703238, 2.520319, 6.37936], [3.141691, 6.536823, 6.37936], [2.870111, 0.020937, 16.66995], [8.42917, 5.651039, 16.66995], [5.658208, -0.03172, 16.66995], [5.64964, 2.835988, 16.311256], [5.641073, 5.703696, 16.66995], [4.273384, 1.44089, 18.564726], [7.078161, -1.434993, 18.564726], [4.22112, 7.106969, 18.564726], [7.025897, 4.231086, 18.564726], [4.237831, -1.39944, 18.669781], [5.64964, 2.835988, 0.010575], [5.617548, 5.660528, 0.010575], [2.826943, 0.044462, 0.010575], [8.472338, 5.627514, 0.010575], [5.681733, 0.011448, 0.010575], [7.025897, 4.231086, 2.037605], [4.237831, -1.39944, 1.93255], [4.273384, 1.44089, 2.037605], [7.078161, -1.434993, 2.037605], [4.22112, 7.106969, 2.037605], [8.42917, 5.651039, 3.932381], [5.658208, -0.03172, 3.932381], [0.002403, 0.012369, 4.291075], [5.641073, 5.703696, 3.932381], [2.870111, 0.020937, 3.932381], [5.96531, 0.889586, 14.222971], [5.333971, 4.782391, 14.222971], [1.948805, 0.328039, 14.222971], [4.237831, -1.39944, 14.581665], [9.350475, 5.343937, 14.222971], [5.119617, 6.80747, 12.328196], [7.325396, 5.129583, 12.328196], [3.973885, 0.542393, 12.328196], [6.179664, -1.135494, 12.328196], [0.002403, 0.012369, 12.22314], [4.237831, -1.39944, 10.301166], [9.301826, 5.351018, 10.301166], [5.958229, 0.840936, 10.301166], [5.341052, 4.83104, 10.301166], [1.997455, 0.320958, 10.301166], [6.179664, -1.135494, 8.274135], [5.64964, 2.835988, 8.379191], [5.119617, 6.80747, 8.274135], [7.325396, 5.129583, 8.274135], [3.973885, 0.542393, 8.274135], [5.333971, 4.782391, 6.37936], [1.948805, 0.328039, 6.37936], [4.237831, -1.39944, 6.020666], [9.350475, 5.343937, 6.37936], [5.96531, 0.889586, 6.37936]]}, "relaxed_by_dft_angstrom": {"symbols": ["Al", "Al", "Al", "Al", "Al", "Al", "Al", "Al", "Al", "Al", "Al", "Al", "Al", "Al", "Al", "Al", "Al", "Al", "Al", "Al", "Al", "Al", "Al", "Al", "Al", "Al", "Al", "Al", "Al", "Al", "Al", "Al", "Al", "Al", "Al", "Al", "Al", "Al", "Al", "Al", "Al", "Al", "Al", "Al", "Al", "Al", "Al", "Al", "Al", "Al", "Al", "Al", "Al", "Al", "Al", "Al", "Al", "Al", "Al", "Al", "Al", "Al", "Al", "Al", "Al", "Al", "Al", "Al", "Al", "Al", "Al", "Al", "Al", "Al", "Al", "Al", "Al", "Al", "Al", "Al", "Al", "Al", "Al", "Al", "Al", "Al", "Al", "Al", "Al", "Al", "Al", "Al", "Al", "Al", "Al", "Al", "Al", "Al", "Al", "Al"], "cell": [[8.470856, -2.823619, 0.0], [2.823619, 8.470856, 0.0], [0.0, 0.0, 20.58118]], "positions": [[8.516892, 2.835387, 16.662314], [2.782389, 2.836589, 16.662314], [2.825421, 5.615974, 16.662314], [8.473259, -2.811249, 16.359196], [8.47386, 0.056002, 16.662314], [9.909725, 4.260943, 18.573908], [4.250977, 4.223141, 18.573908], [7.048304, 1.448835, 18.573908], [1.389556, 1.411033, 18.573908], [9.885068, 1.424179, 18.658242], [8.473259, -2.811249, 0.010576], [8.453695, 0.012795, 0.010576], [8.473685, 2.855552, 0.010576], [2.825596, 2.816424, 0.010576], [2.845586, 5.659181, 0.010576], [1.389556, 1.411033, 2.028423], [9.885068, 1.424179, 1.944089], [9.909725, 4.260943, 2.028423], [4.250977, 4.223141, 2.028423], [7.048304, 1.448835, 2.028423], [2.782389, 2.836589, 3.940017], [2.825421, 5.615974, 3.940017], [5.64964, 2.835988, 4.243135], [8.47386, 0.056002, 3.940017], [8.516892, 2.835387, 3.940017], [3.134082, 6.541959, 14.230607], [8.165199, -0.869983, 14.230607], [7.590907, 3.144048, 14.230607], [9.885068, 1.424179, 14.533725], [3.708374, 2.527928, 14.230607], [7.933846, 1.153654, 12.319013], [1.684737, 2.296575, 12.319013], [9.614544, 3.375401, 12.319013], [3.365435, 4.518322, 12.319013], [5.64964, 2.835988, 12.234679], [9.885068, 1.424179, 10.301166], [3.66171, 2.53772, 10.301166], [3.12429, 6.495295, 10.301166], [8.174991, -0.823319, 10.301166], [7.637571, 3.134256, 10.301166], [3.365435, 4.518322, 8.283318], [8.473259, -2.811249, 8.367652], [7.933846, 1.153654, 8.283318], [1.684737, 2.296575, 8.283318], [9.614544, 3.375401, 8.283318], [8.165199, -0.869983, 6.371724], [7.590907, 3.144048, 6.371724], [9.885068, 1.424179, 6.068606], [3.708374, 2.527928, 6.371724], [3.134082, 6.541959, 6.371724], [2.869654, 0.011768, 16.662314], [8.429627, 5.660208, 16.662314], [5.649039, -0.031263, 16.662314], [5.64964, 2.835988, 16.359196], [5.650242, 5.703239, 16.662314], [4.262487, 1.437325, 18.573908], [7.074596, -1.424096, 18.573908], [4.224685, 7.096072, 18.573908], [7.036793, 4.234651, 18.573908], [4.237831, -1.39944, 18.658242], [5.64964, 2.835988, 0.010576], [5.630077, 5.660033, 0.010576], [2.826447, 0.031933, 0.010576], [8.472833, 5.640043, 0.010576], [5.669204, 0.011943, 0.010576], [7.036793, 4.234651, 2.028423], [4.237831, -1.39944, 1.944089], [4.262487, 1.437325, 2.028423], [7.074596, -1.424096, 2.028423], [4.224685, 7.096072, 2.028423], [8.429627, 5.660208, 3.940017], [5.649039, -0.031263, 3.940017], [0.002403, 0.01237, 4.243135], [5.650242, 5.703239, 3.940017], [2.869654, 0.011768, 3.940017], [5.957701, 0.894722, 14.230607], [5.34158, 4.777254, 14.230607], [1.943669, 0.32043, 14.230607], [4.237831, -1.39944, 14.533725], [9.355611, 5.351546, 14.230607], [5.110227, 6.800892, 12.319013], [7.331974, 5.120194, 12.319013], [3.967307, 0.551783, 12.319013], [6.189053, -1.128916, 12.319013], [0.002403, 0.01237, 12.234679], [4.237831, -1.39944, 10.301166], [9.308947, 5.361338, 10.301166], [5.947909, 0.848057, 10.301166], [5.351372, 4.823919, 10.301166], [1.990334, 0.310638, 10.301166], [6.189053, -1.128916, 8.283318], [5.64964, 2.835988, 8.367652], [5.110227, 6.800892, 8.283318], [7.331974, 5.120194, 8.283318], [3.967307, 0.551783, 8.283318], [5.34158, 4.777254, 6.371724], [1.943669, 0.32043, 6.371724], [4.237831, -1.39944, 6.068606], [9.355611, 5.351546, 6.371724], [5.957701, 0.894722, 6.371724]]}}, {"cell": "Σ5(100) twist boundary with one Te", "site": "in place of one Al, 0.2 Å from site 2, 12 neighbours at 2.90–3.16 Å and the next at 3.95", "energy_from_the_grain_eV": -0.866, "k_mesh": [6, 6, 3], "energy_eV": -60489.67025898218, "stress_GPa": [[-0.6999, -0.0, 0.0], [-0.0, -0.6999, 0.0], [0.0, 0.0, -0.777]], "total_site_moment_bohr_magnetons": 0.0, "start_made_by": "relaxation in the learned potential PET-OMat", "start_angstrom": {"symbols": ["Al", "Al", "Al", "Al", "Al", "Al", "Al", "Al", "Al", "Al", "Al", "Al", "Al", "Al", "Al", "Al", "Al", "Al", "Al", "Al", "Al", "Al", "Al", "Al", "Al", "Al", "Al", "Al", "Al", "Al", "Al", "Al", "Al", "Al", "Al", "Al", "Al", "Al", "Al", "Al", "Al", "Al", "Al", "Al", "Al", "Al", "Al", "Al", "Al", "Al", "Al", "Al", "Al", "Al", "Al", "Al", "Al", "Al", "Al", "Al", "Al", "Al", "Al", "Al", "Al", "Al", "Al", "Al", "Al", "Al", "Al", "Al", "Te", "Al", "Al", "Al", "Al", "Al", "Al", "Al", "Al", "Al", "Al", "Al", "Al", "Al", "Al", "Al", "Al", "Al", "Al", "Al", "Al", "Al", "Al", "Al", "Al", "Al", "Al", "Al"], "cell": [[8.470856, -2.823619, 0.0], [2.823619, 8.470856, 0.0], [0.0, 0.0, 20.58118]], "positions": [[8.522001, 2.839298, 16.655309], [2.778715, 2.839616, 16.655309], [2.828497, 5.614562, 16.652313], [8.473976, -2.807781, 16.353262], [8.472219, 0.06435, 16.652313], [9.916032, 4.264478, 18.555319], [4.255601, 4.227014, 18.555352], [7.045115, 1.4519, 18.555352], [1.384684, 1.414436, 18.555319], [9.885786, 1.427647, 18.641808], [8.473976, -2.807781, 0.0003], [8.451366, 0.02534, -0.02179], [8.469563, 2.860562, -0.020077], [2.831152, 2.818351, -0.020077], [2.84935, 5.653573, -0.02179], [1.415753, 1.438673, 1.967432], [9.885786, 1.427647, 1.915173], [9.884962, 4.240241, 1.967432], [4.244338, 4.204798, 2.008157], [7.056379, 1.474115, 2.008157], [2.772654, 2.788353, 3.943212], [2.819213, 5.523327, 3.945686], [5.650358, 2.839457, 4.244313], [8.481503, 0.155585, 3.945686], [8.528062, 2.890561, 3.943212], [3.135602, 6.549277, 14.233378], [8.165113, -0.870364, 14.233378], [7.591374, 3.148892, 14.236484], [9.885786, 1.427647, 14.529036], [3.709341, 2.530022, 14.236484], [7.937124, 1.153248, 12.337127], [1.684062, 2.296184, 12.329764], [9.616653, 3.38273, 12.329764], [3.363591, 4.525665, 12.337127], [5.650358, 2.839457, 12.253682], [9.885786, 1.427647, 10.337571], [3.663486, 2.537437, 10.342333], [3.123518, 6.510104, 10.30274], [8.177197, -0.831191, 10.30274], [7.637229, 3.141476, 10.342333], [3.379466, 4.494174, 8.345772], [8.473976, -2.807781, 8.316309], [7.92125, 1.184739, 8.345772], [1.691226, 2.309488, 8.317348], [9.609489, 3.369425, 8.317348], [8.164737, -0.769707, 6.451401], [7.586769, 3.131425, 6.389897], [9.885786, 1.427647, 6.091939], [3.713946, 2.547489, 6.389897], [3.135979, 6.448621, 6.451401], [2.875251, 0.017595, 16.652313], [8.425464, 5.661318, 16.652313], [5.650197, -0.032186, 16.655309], [5.650358, 2.839457, 16.35723], [5.650518, 5.7111, 16.655309], [4.262801, 1.4447, 18.555352], [7.075379, -1.426217, 18.555319], [4.225336, 7.105131, 18.555319], [7.037913, 4.234213, 18.555352], [4.238548, -1.395971, 18.641808], [5.650358, 2.839457, -0.009688], [5.629253, 5.658663, -0.020077], [2.836241, 0.038449, -0.02179], [8.464474, 5.640465, -0.02179], [5.671462, 0.020251, -0.020077], [7.015698, 4.245477, 2.008157], [4.238548, -1.395971, 1.915173], [4.285016, 1.433437, 2.008157], [7.051143, -1.395148, 1.967432], [4.249572, 7.074062, 1.967432], [8.334229, 5.670602, 3.945686], [5.701461, -0.038247, 3.943212], [0.00312, 0.015838, 4.390719], [5.599254, 5.717161, 3.943212], [2.966486, 0.008311, 3.945686], [5.959792, 0.898441, 14.236484], [5.340923, 4.780473, 14.236484], [1.940537, 0.324702, 14.233378], [4.238548, -1.395971, 14.529036], [9.360177, 5.354212, 14.233378], [5.107084, 6.805753, 12.329764], [7.336566, 5.126223, 12.337127], [3.964149, 0.552691, 12.337127], [6.19363, -1.126839, 12.329764], [0.00312, 0.015838, 12.238779], [4.238548, -1.395971, 10.337571], [9.321004, 5.366295, 10.30274], [5.952378, 0.852585, 10.342333], [5.348337, 4.826329, 10.342333], [1.979711, 0.312618, 10.30274], [6.180326, -1.119675, 8.317348], [5.650358, 2.839457, 8.400272], [5.120388, 6.798588, 8.317348], [7.305075, 5.110349, 8.345772], [3.99564, 0.568566, 8.345772], [5.35839, 4.775869, 6.389897], [2.041193, 0.325078, 6.451401], [4.238548, -1.395971, 6.091939], [9.259521, 5.353836, 6.451401], [5.942326, 0.903045, 6.389897]]}, "relaxed_by_dft_angstrom": {"symbols": ["Al", "Al", "Al", "Al", "Al", "Al", "Al", "Al", "Al", "Al", "Al", "Al", "Al", "Al", "Al", "Al", "Al", "Al", "Al", "Al", "Al", "Al", "Al", "Al", "Al", "Al", "Al", "Al", "Al", "Al", "Al", "Al", "Al", "Al", "Al", "Al", "Al", "Al", "Al", "Al", "Al", "Al", "Al", "Al", "Al", "Al", "Al", "Al", "Al", "Al", "Al", "Al", "Al", "Al", "Al", "Al", "Al", "Al", "Al", "Al", "Al", "Al", "Al", "Al", "Al", "Al", "Al", "Al", "Al", "Al", "Al", "Al", "Te", "Al", "Al", "Al", "Al", "Al", "Al", "Al", "Al", "Al", "Al", "Al", "Al", "Al", "Al", "Al", "Al", "Al", "Al", "Al", "Al", "Al", "Al", "Al", "Al", "Al", "Al", "Al"], "cell": [[8.470856, -2.823619, 0.0], [2.823619, 8.470856, 0.0], [0.0, 0.0, 20.58118]], "positions": [[8.524059, 2.839594, 16.657189], [2.776656, 2.83932, 16.657189], [2.830325, 5.617541, 16.654427], [8.473976, -2.807781, 16.348239], [8.47039, 0.061372, 16.654427], [9.915561, 4.264657, 18.560207], [4.258682, 4.22857, 18.552497], [7.042033, 1.450344, 18.552497], [1.385155, 1.414256, 18.560207], [9.885786, 1.427647, 18.643139], [8.473976, -2.807781, 0.001881], [8.45146, 0.026819, -0.020067], [8.471972, 2.86622, -0.015427], [2.828744, 2.812694, -0.015427], [2.849256, 5.652095, -0.020067], [1.415259, 1.438608, 1.962739], [9.885786, 1.427647, 1.914247], [9.885456, 4.240305, 1.962739], [4.238717, 4.198628, 2.006592], [7.061998, 1.480286, 2.006592], [2.780427, 2.789904, 3.93063], [2.817968, 5.530344, 3.942292], [5.650358, 2.839457, 4.249386], [8.482747, 0.148569, 3.942292], [8.520288, 2.88901, 3.93063], [3.137539, 6.549196, 14.233191], [8.163176, -0.870282, 14.233191], [7.592452, 3.153679, 14.23774], [9.885786, 1.427647, 14.538157], [3.708263, 2.525235, 14.23774], [7.937643, 1.157255, 12.338304], [1.684947, 2.301519, 12.332695], [9.615768, 3.377395, 12.332695], [3.363072, 4.521659, 12.338304], [5.650358, 2.839457, 12.251349], [9.885786, 1.427647, 10.329938], [3.663653, 2.535269, 10.333593], [3.123315, 6.499309, 10.317615], [8.1774, -0.820396, 10.317615], [7.637062, 3.143645, 10.333593], [3.375502, 4.500893, 8.334171], [8.473976, -2.807781, 8.367919], [7.925214, 1.178021, 8.334171], [1.69152, 2.309225, 8.317993], [9.609195, 3.369688, 8.317993], [8.164514, -0.771256, 6.45662], [7.591558, 3.125971, 6.386911], [9.885786, 1.427647, 6.077086], [3.709158, 2.552943, 6.386911], [3.136202, 6.450169, 6.45662], [2.872273, 0.019424, 16.654427], [8.428442, 5.659489, 16.654427], [5.650495, -0.034244, 16.657189], [5.650358, 2.839457, 16.349326], [5.65022, 5.713158, 16.657189], [4.261245, 1.447781, 18.552497], [7.075558, -1.425746, 18.560207], [4.225157, 7.10466, 18.560207], [7.039471, 4.231133, 18.552497], [4.238548, -1.395971, 18.643139], [5.650358, 2.839457, -0.008571], [5.623595, 5.661071, -0.015427], [2.83772, 0.038355, -0.020067], [8.462996, 5.640559, -0.020067], [5.677121, 0.017843, -0.015427], [7.009528, 4.251097, 2.006592], [4.238548, -1.395971, 1.914247], [4.291187, 1.427816, 2.006592], [7.051206, -1.395642, 1.962739], [4.249509, 7.074555, 1.962739], [8.341245, 5.671847, 3.942292], [5.69991, -0.030474, 3.93063], [0.00312, 0.015838, 4.408427], [5.600805, 5.709388, 3.93063], [2.95947, 0.007067, 3.942292], [5.96458, 0.897362, 14.23774], [5.336136, 4.781551, 14.23774], [1.940619, 0.326638, 14.233191], [4.238548, -1.395971, 14.538157], [9.360097, 5.352275, 14.233191], [5.112419, 6.804867, 12.332695], [7.33256, 5.126742, 12.338304], [3.968156, 0.552171, 12.338304], [6.188296, -1.125954, 12.332695], [0.00312, 0.015838, 12.242506], [4.238548, -1.395971, 10.329938], [9.31021, 5.366499, 10.317615], [5.954546, 0.852752, 10.333593], [5.34617, 4.826161, 10.333593], [1.990505, 0.312414, 10.317615], [6.180589, -1.11938, 8.317993], [5.650358, 2.839457, 8.38961], [5.120126, 6.798294, 8.317993], [7.311794, 5.114313, 8.334171], [3.988922, 0.564601, 8.334171], [5.363844, 4.780657, 6.386911], [2.039645, 0.325301, 6.45662], [4.238548, -1.395971, 6.077086], [9.26107, 5.353613, 6.45662], [5.936872, 0.898257, 6.386911]]}}, {"cell": "Σ5(100) twist boundary with one Te", "site": "in place of one Al, 0.3 Å from site 1, with like sites only 2.62 Å apart, 11 neighbours at 2.65–3.41 Å and the next at 3.84", "energy_from_the_grain_eV": -0.794, "k_mesh": [6, 6, 3], "energy_eV": -60489.59337008886, "stress_GPa": [[-0.8143, 0.0043, 0.1041], [0.0043, -0.6185, -0.1211], [0.1041, -0.1211, -0.8288]], "total_site_moment_bohr_magnetons": 0.0, "start_made_by": "relaxation in the learned potential PET-OMat", "start_angstrom": {"symbols": ["Al", "Al", "Al", "Al", "Al", "Al", "Al", "Al", "Al", "Al", "Al", "Al", "Al", "Al", "Al", "Al", "Al", "Al", "Al", "Al", "Al", "Al", "Al", "Al", "Al", "Al", "Al", "Al", "Al", "Al", "Al", "Al", "Al", "Al", "Al", "Al", "Al", "Al", "Al", "Al", "Al", "Al", "Al", "Al", "Al", "Al", "Te", "Al", "Al", "Al", "Al", "Al", "Al", "Al", "Al", "Al", "Al", "Al", "Al", "Al", "Al", "Al", "Al", "Al", "Al", "Al", "Al", "Al", "Al", "Al", "Al", "Al", "Al", "Al", "Al", "Al", "Al", "Al", "Al", "Al", "Al", "Al", "Al", "Al", "Al", "Al", "Al", "Al", "Al", "Al", "Al", "Al", "Al", "Al", "Al", "Al", "Al", "Al", "Al", "Al"], "cell": [[8.470856, -2.823619, 0.0], [2.823619, 8.470856, 0.0], [0.0, 0.0, 20.58118]], "positions": [[8.529445, 2.808518, 16.674804], [2.78907, 2.806883, 16.661036], [2.848678, 5.591634, 16.651398], [8.470687, -2.820187, 16.372236], [8.49632, 0.03759, 16.681084], [9.927058, 4.230922, 18.566429], [4.26801, 4.192155, 18.560416], [7.065489, 1.418101, 18.574868], [1.408462, 1.377496, 18.565942], [9.908738, 1.399713, 18.651747], [8.502835, -2.828992, -0.011701], [8.472586, -0.027969, -0.016483], [8.502065, 2.816949, 0.01991], [2.864584, 2.754549, -0.040548], [2.87758, 5.635317, -0.021851], [1.399976, 1.348529, 2.020652], [9.968589, 1.327579, 1.859924], [9.994999, 4.276919, 1.983951], [4.252365, 4.186069, 1.993004], [7.02361, 1.37709, 1.982796], [2.767331, 2.778439, 3.930442], [2.865788, 5.589809, 3.957113], [5.511163, 2.76033, 4.078542], [8.499428, 0.033439, 3.9261], [8.618526, 2.746, 3.641754], [3.111936, 6.577853, 14.244587], [8.140554, -0.832163, 14.254757], [7.57819, 3.193848, 14.268685], [9.871387, 1.439321, 14.543555], [3.704966, 2.571334, 14.235809], [7.911816, 1.206994, 12.354281], [1.665506, 2.340737, 12.355688], [9.587882, 3.414696, 12.343999], [3.348682, 4.562032, 12.340054], [5.644466, 2.891427, 12.261351], [9.875246, 1.461601, 10.348114], [3.64651, 2.581476, 10.336896], [3.101783, 6.552385, 10.349835], [8.171029, -0.769201, 10.364758], [7.613503, 3.189607, 10.306651], [3.319676, 4.569327, 8.323962], [8.469522, -2.729228, 8.41426], [7.895145, 1.1768, 8.394624], [1.695931, 2.339265, 8.309154], [9.604175, 3.468812, 8.383192], [8.181954, -0.751848, 6.414663], [7.673247, 3.155937, 6.069965], [10.037132, 1.33091, 6.071382], [3.782646, 2.533512, 6.370628], [3.025668, 6.603799, 6.402191], [2.886509, -0.017585, 16.668501], [8.436021, 5.628325, 16.667432], [5.67597, -0.061494, 16.651816], [5.64649, 2.828241, 16.375839], [5.674148, 5.683551, 16.68226], [4.287679, 1.400726, 18.552855], [7.09031, -1.457646, 18.564396], [4.239719, 7.069323, 18.56525], [7.054715, 4.200224, 18.581114], [4.259918, -1.431742, 18.653144], [5.666149, 2.794618, -0.006964], [5.651447, 5.621222, -0.004997], [2.841781, -0.023406, -0.005829], [8.496388, 5.601914, 0.002602], [5.680493, -0.035446, -0.011335], [7.040932, 4.201327, 1.998774], [4.264967, -1.443392, 1.942017], [4.235816, 1.367537, 1.992676], [7.09126, -1.433039, 2.019031], [4.267375, 7.038432, 2.024704], [8.474022, 5.633689, 3.925219], [5.661078, -0.066264, 3.960201], [0.001883, 0.01076, 4.256592], [5.694932, 5.63464, 3.931074], [2.875071, -0.055079, 3.955215], [5.937836, 0.93705, 14.250856], [5.316699, 4.815249, 14.25464], [1.931247, 0.366644, 14.2653], [4.224952, -1.387653, 14.540042], [9.34874, 5.391961, 14.240411], [5.095705, 6.847369, 12.354557], [7.313317, 5.158657, 12.346815], [3.944392, 0.598738, 12.351661], [6.166318, -1.081432, 12.349224], [-0.007456, 0.056109, 12.272062], [4.19963, -1.359389, 10.344248], [9.295409, 5.425502, 10.36014], [5.907231, 0.894715, 10.362991], [5.317498, 4.879028, 10.339145], [1.973901, 0.359076, 10.340435], [6.176599, -1.057992, 8.37635], [5.607963, 2.886077, 8.409181], [5.040963, 6.84947, 8.309296], [7.292946, 5.203137, 8.3423], [3.923259, 0.574434, 8.323068], [5.238032, 4.853094, 6.383699], [1.925951, 0.356953, 6.372964], [4.192128, -1.431146, 6.09999], [9.38691, 5.546152, 6.423516], [5.893056, 0.853203, 6.403798]]}, "relaxed_by_dft_angstrom": {"symbols": ["Al", "Al", "Al", "Al", "Al", "Al", "Al", "Al", "Al", "Al", "Al", "Al", "Al", "Al", "Al", "Al", "Al", "Al", "Al", "Al", "Al", "Al", "Al", "Al", "Al", "Al", "Al", "Al", "Al", "Al", "Al", "Al", "Al", "Al", "Al", "Al", "Al", "Al", "Al", "Al", "Al", "Al", "Al", "Al", "Al", "Al", "Te", "Al", "Al", "Al", "Al", "Al", "Al", "Al", "Al", "Al", "Al", "Al", "Al", "Al", "Al", "Al", "Al", "Al", "Al", "Al", "Al", "Al", "Al", "Al", "Al", "Al", "Al", "Al", "Al", "Al", "Al", "Al", "Al", "Al", "Al", "Al", "Al", "Al", "Al", "Al", "Al", "Al", "Al", "Al", "Al", "Al", "Al", "Al", "Al", "Al", "Al", "Al", "Al", "Al"], "cell": [[8.470856, -2.823619, 0.0], [2.823619, 8.470856, 0.0], [0.0, 0.0, 20.58118]], "positions": [[8.529443, 2.809682, 16.670325], [2.790367, 2.803465, 16.663139], [2.848695, 5.58507, 16.654158], [8.477751, -2.827218, 16.368031], [8.495348, 0.035086, 16.680442], [9.928228, 4.227987, 18.568544], [4.269523, 4.18924, 18.566083], [7.064918, 1.417873, 18.57106], [1.406801, 1.376195, 18.5686], [9.907482, 1.396329, 18.654685], [8.499313, -2.837947, -0.009387], [8.474705, -0.025509, -0.009825], [8.501837, 2.819181, 0.011933], [2.8599, 2.763278, -0.023859], [2.877807, 5.632244, -0.013603], [1.404452, 1.357545, 2.012602], [9.953905, 1.348119, 1.872794], [9.982363, 4.254598, 1.991159], [4.26414, 4.188122, 1.994279], [7.044515, 1.3913, 1.99342], [2.77669, 2.784507, 3.918291], [2.880433, 5.583537, 3.952017], [5.532173, 2.778155, 4.116134], [8.499474, 0.016934, 3.915061], [8.621985, 2.749184, 3.703], [3.114325, 6.577997, 14.246402], [8.139602, -0.831161, 14.250712], [7.577428, 3.1919, 14.261986], [9.869642, 1.447546, 14.547117], [3.701977, 2.569785, 14.234569], [7.910563, 1.202465, 12.347184], [1.661992, 2.340415, 12.353326], [9.590466, 3.412281, 12.342122], [3.342011, 4.562484, 12.342398], [5.637866, 2.888203, 12.25478], [9.870751, 1.463527, 10.34233], [3.640302, 2.578063, 10.336101], [3.095651, 6.549853, 10.341319], [8.16542, -0.768739, 10.35106], [7.61524, 3.188482, 10.311552], [3.318246, 4.56679, 8.322939], [8.464228, -2.730269, 8.407058], [7.908448, 1.168622, 8.380758], [1.690947, 2.337874, 8.31423], [9.616554, 3.458359, 8.369271], [8.179427, -0.769312, 6.407118], [7.631069, 3.172906, 6.120808], [10.020628, 1.355617, 6.046264], [3.747057, 2.531621, 6.372778], [3.045275, 6.601259, 6.398468], [2.887588, -0.021443, 16.671039], [8.439243, 5.625369, 16.666671], [5.676943, -0.063691, 16.652666], [5.657889, 2.818951, 16.369734], [5.673011, 5.675567, 16.680097], [4.286812, 1.401292, 18.557374], [7.090753, -1.459118, 18.564952], [4.240523, 7.065334, 18.566474], [7.055497, 4.199113, 18.578951], [4.260005, -1.432829, 18.651553], [5.670286, 2.795723, -0.002043], [5.654174, 5.625694, 0.000641], [2.844045, -0.014702, -0.006822], [8.496992, 5.60252, 0.00317], [5.687449, -0.030498, -0.010361], [7.053636, 4.198739, 2.007262], [4.267118, -1.434394, 1.93904], [4.258545, 1.378746, 1.994174], [7.09418, -1.4471, 2.01568], [4.263655, 7.053046, 2.025501], [8.476044, 5.636905, 3.918129], [5.673246, -0.053725, 3.951442], [0.010267, -0.004331, 4.254642], [5.694805, 5.653584, 3.924602], [2.884697, -0.029017, 3.945836], [5.937334, 0.934235, 14.246828], [5.317682, 4.813269, 14.247818], [1.929481, 0.366322, 14.268855], [4.225383, -1.382421, 14.544928], [9.347946, 5.390304, 14.236643], [5.095476, 6.845648, 12.356442], [7.316507, 5.160832, 12.34328], [3.942024, 0.596582, 12.353506], [6.164409, -1.082437, 12.345699], [-0.008385, 0.052653, 12.269309], [4.201196, -1.360732, 10.342831], [9.297019, 5.421532, 10.349949], [5.910515, 0.888291, 10.350264], [5.311208, 4.880588, 10.338383], [1.970936, 0.355818, 10.333826], [6.171104, -1.075394, 8.364466], [5.589475, 2.881899, 8.427384], [5.044334, 6.8512, 8.310578], [7.283603, 5.209664, 8.356174], [3.927825, 0.566384, 8.319954], [5.219506, 4.860846, 6.379505], [1.925395, 0.361494, 6.371463], [4.194473, -1.406899, 6.085166], [9.372781, 5.525387, 6.415967], [5.898243, 0.842233, 6.413524]]}}, {"cell": "Σ5(100) twist boundary with one Te", "site": "in place of one Al, 0.8 Å from site 3, with like sites only 2.79 Å apart, 6 neighbours at 2.76–2.89 Å and the next at 3.09", "energy_from_the_grain_eV": -0.138, "k_mesh": [6, 6, 3], "energy_eV": -60488.92945664111, "stress_GPa": [[-1.0158, 0.0206, 0.2914], [0.0206, -1.0442, -0.3589], [0.2914, -0.3589, -0.9289]], "total_site_moment_bohr_magnetons": 0.0, "start_made_by": "relaxation in the learned potential PET-OMat", "start_angstrom": {"symbols": ["Al", "Al", "Al", "Al", "Al", "Al", "Al", "Al", "Al", "Al", "Al", "Al", "Al", "Al", "Al", "Al", "Al", "Al", "Al", "Al", "Al", "Al", "Al", "Al", "Al", "Al", "Al", "Al", "Al", "Al", "Al", "Al", "Al", "Al", "Al", "Al", "Al", "Al", "Al", "Al", "Al", "Al", "Te", "Al", "Al", "Al", "Al", "Al", "Al", "Al", "Al", "Al", "Al", "Al", "Al", "Al", "Al", "Al", "Al", "Al", "Al", "Al", "Al", "Al", "Al", "Al", "Al", "Al", "Al", "Al", "Al", "Al", "Al", "Al", "Al", "Al", "Al", "Al", "Al", "Al", "Al", "Al", "Al", "Al", "Al", "Al", "Al", "Al", "Al", "Al", "Al", "Al", "Al", "Al", "Al", "Al", "Al", "Al", "Al", "Al"], "cell": [[8.470856, -2.823619, 0.0], [2.823619, 8.470856, 0.0], [0.0, 0.0, 20.58118]], "positions": [[8.587023, 2.722578, 16.692589], [2.858585, 2.712684, 16.688502], [2.953173, 5.50688, 16.6008], [8.494379, -2.868947, 16.419341], [8.605316, -0.045125, 16.720187], [10.019503, 4.129204, 18.56465], [4.348796, 4.110081, 18.575975], [7.142245, 1.317135, 18.580754], [1.495999, 1.2807, 18.608662], [10.01729, 1.319799, 18.655418], [8.591147, -2.960477, 0.002766], [8.589537, -0.118421, 0.005003], [8.596216, 2.706813, -0.004381], [2.955612, 2.673105, -0.000671], [2.975537, 5.531807, 0.002504], [1.542561, 1.242996, 1.990723], [10.053846, 1.30243, 1.925881], [10.04888, 4.092676, 2.027446], [4.381962, 4.085489, 2.005269], [7.166845, 1.28447, 1.994918], [2.924908, 2.684233, 3.896679], [3.042328, 5.518051, 4.012862], [5.67329, 2.588958, 4.106333], [8.656139, -0.095343, 3.84482], [8.633192, 2.650331, 3.9], [3.026378, 6.675545, 14.246547], [8.041761, -0.714151, 14.283768], [7.530223, 3.299375, 14.339511], [9.814094, 1.48196, 14.52585], [3.643885, 2.681632, 14.228559], [7.8155, 1.315356, 12.346355], [1.575563, 2.433975, 12.37721], [9.50635, 3.52081, 12.371181], [3.252441, 4.678226, 12.346858], [5.559803, 3.011101, 12.29738], [9.760962, 1.566764, 10.369921], [3.541415, 2.702872, 10.386975], [3.030625, 6.688578, 10.37947], [8.058697, -0.644727, 10.341849], [7.506185, 3.325402, 10.373586], [3.125931, 4.668147, 8.340798], [8.401863, -2.575811, 8.400658], [7.820574, 1.594767, 7.719687], [1.618493, 2.370941, 8.30816], [9.545702, 3.707413, 8.470747], [8.071554, -0.873584, 6.235627], [7.329859, 3.77979, 5.907476], [10.017874, 1.304544, 5.906724], [3.671416, 2.573609, 6.408285], [2.885896, 6.656773, 6.430203], [2.941986, -0.100438, 16.68828], [8.505963, 5.534321, 16.686988], [5.779446, -0.142845, 16.601658], [5.671319, 2.778471, 16.423993], [5.78155, 5.603548, 16.715962], [4.372244, 1.3016, 18.564483], [7.17473, -1.541127, 18.579099], [4.320353, 6.968771, 18.574319], [7.138592, 4.104795, 18.608524], [4.368445, -1.507918, 18.655081], [5.745885, 2.690292, -0.000875], [5.757382, 5.531703, 0.001863], [2.952626, -0.124724, 0.002098], [8.60165, 5.496001, 0.004818], [5.792279, -0.132068, 0.010508], [7.166679, 4.067784, 1.971482], [4.375829, -1.556083, 1.953717], [4.382974, 1.246035, 2.009844], [7.2165, -1.590083, 1.985451], [4.366743, 6.941454, 2.031267], [8.562732, 5.465488, 3.92016], [5.841761, -0.266151, 3.942069], [0.080445, -0.110928, 4.192233], [5.830199, 5.501146, 3.923399], [2.995961, -0.154962, 3.959604], [5.851705, 1.038552, 14.249423], [5.224041, 4.918557, 14.284655], [1.876103, 0.484233, 14.340613], [4.173646, -1.332688, 14.523693], [9.299613, 5.513746, 14.22848], [5.01366, 6.962461, 12.385151], [7.222739, 5.256744, 12.382946], [3.861547, 0.697555, 12.357368], [6.077135, -0.960731, 12.350382], [-0.065375, 0.195963, 12.297668], [4.10214, -1.277854, 10.34583], [9.209218, 5.558636, 10.422436], [5.808727, 1.026184, 10.347967], [5.211939, 5.001981, 10.356307], [1.893037, 0.45233, 10.356957], [6.047197, -1.021256, 8.363223], [5.431165, 3.072339, 8.40909], [4.959201, 6.925842, 8.295924], [7.185953, 5.220247, 8.313825], [3.860031, 0.683603, 8.367405], [4.989611, 4.924783, 6.356163], [1.906315, 0.380512, 6.32988], [4.079026, -1.50958, 6.128963], [9.275402, 5.530376, 6.450879], [5.604869, 0.772535, 6.273224]]}, "relaxed_by_dft_angstrom": {"symbols": ["Al", "Al", "Al", "Al", "Al", "Al", "Al", "Al", "Al", "Al", "Al", "Al", "Al", "Al", "Al", "Al", "Al", "Al", "Al", "Al", "Al", "Al", "Al", "Al", "Al", "Al", "Al", "Al", "Al", "Al", "Al", "Al", "Al", "Al", "Al", "Al", "Al", "Al", "Al", "Al", "Al", "Al", "Te", "Al", "Al", "Al", "Al", "Al", "Al", "Al", "Al", "Al", "Al", "Al", "Al", "Al", "Al", "Al", "Al", "Al", "Al", "Al", "Al", "Al", "Al", "Al", "Al", "Al", "Al", "Al", "Al", "Al", "Al", "Al", "Al", "Al", "Al", "Al", "Al", "Al", "Al", "Al", "Al", "Al", "Al", "Al", "Al", "Al", "Al", "Al", "Al", "Al", "Al", "Al", "Al", "Al", "Al", "Al", "Al", "Al"], "cell": [[8.470856, -2.823619, 0.0], [2.823619, 8.470856, 0.0], [0.0, 0.0, 20.58118]], "positions": [[8.588821, 2.730227, 16.688489], [2.857977, 2.712708, 16.687303], [2.94879, 5.498171, 16.616125], [8.517754, -2.879246, 16.398675], [8.591856, -0.045681, 16.71323], [10.020608, 4.128733, 18.569215], [4.353742, 4.100419, 18.579306], [7.15046, 1.321188, 18.582184], [1.492042, 1.280232, 18.600638], [10.005084, 1.311358, 18.659918], [8.592311, -2.958602, 0.006462], [8.581358, -0.121811, 0.011096], [8.597283, 2.712773, 0.00424], [2.949411, 2.67381, 0.007028], [2.970232, 5.528476, 0.005762], [1.521278, 1.251973, 2.001505], [10.039791, 1.296466, 1.934029], [10.04536, 4.098591, 2.034921], [4.380771, 4.080102, 2.006352], [7.167092, 1.295778, 1.999252], [2.921673, 2.676013, 3.897693], [3.039816, 5.513209, 3.997545], [5.69518, 2.611156, 4.125344], [8.628899, -0.086383, 3.857819], [8.630593, 2.66645, 3.915553], [3.02626, 6.662255, 14.253078], [8.043627, -0.72846, 14.274181], [7.521697, 3.297876, 14.329089], [9.811509, 1.499852, 14.543514], [3.631586, 2.670614, 14.220222], [7.827012, 1.309371, 12.367076], [1.580164, 2.430316, 12.367308], [9.508017, 3.521497, 12.366904], [3.244652, 4.667315, 12.342295], [5.554254, 2.991042, 12.286397], [9.764677, 1.566361, 10.36472], [3.551963, 2.679123, 10.359515], [3.024647, 6.671789, 10.378584], [8.064275, -0.646259, 10.343038], [7.513517, 3.314207, 10.367835], [3.167527, 4.67112, 8.349932], [8.408145, -2.6005, 8.419936], [7.875896, 1.621989, 7.673008], [1.622897, 2.38682, 8.317237], [9.554972, 3.687978, 8.444102], [8.069295, -0.884207, 6.257768], [7.308774, 3.830506, 5.910693], [10.044767, 1.322256, 5.867552], [3.668149, 2.57728, 6.419196], [2.897543, 6.671858, 6.41741], [2.939043, -0.094337, 16.683769], [8.509608, 5.53762, 16.688054], [5.774519, -0.147087, 16.620359], [5.698369, 2.759015, 16.418869], [5.773632, 5.594711, 16.711451], [4.37001, 1.303596, 18.567806], [7.179374, -1.546973, 18.582018], [4.32336, 6.967583, 18.572719], [7.143027, 4.103308, 18.601791], [4.357744, -1.512085, 18.658418], [5.760437, 2.691062, 0.004895], [5.750932, 5.526522, 0.006468], [2.946412, -0.114416, 0.002821], [8.596723, 5.49429, 0.010066], [5.789258, -0.129609, 0.003799], [7.165953, 4.073804, 1.992866], [4.365062, -1.553763, 1.95081], [4.380446, 1.252338, 2.012647], [7.203043, -1.579917, 1.994578], [4.35798, 6.9501, 2.028067], [8.56822, 5.476468, 3.925399], [5.819736, -0.246744, 3.943231], [0.088071, -0.096583, 4.213497], [5.821988, 5.506418, 3.922291], [2.973968, -0.144404, 3.956816], [5.85292, 1.026077, 14.257412], [5.219776, 4.906073, 14.275386], [1.8704, 0.473767, 14.323712], [4.169161, -1.321483, 14.543778], [9.287345, 5.500762, 14.223677], [5.00926, 6.948067, 12.388726], [7.220421, 5.254625, 12.368965], [3.868682, 0.685174, 12.359019], [6.076931, -0.971935, 12.353749], [-0.07917, 0.184436, 12.283818], [4.101388, -1.280165, 10.352648], [9.201655, 5.54299, 10.389084], [5.827464, 0.999519, 10.346659], [5.208276, 4.977944, 10.346695], [1.902416, 0.446473, 10.364361], [6.054836, -1.013693, 8.360881], [5.465765, 3.043155, 8.392811], [4.958718, 6.934953, 8.313688], [7.182843, 5.252563, 8.315616], [3.852355, 0.663798, 8.351132], [4.968425, 4.955753, 6.359437], [1.902477, 0.396456, 6.343087], [4.083993, -1.476491, 6.100756], [9.257561, 5.525771, 6.469413], [5.635455, 0.806953, 6.286602]]}}], "run_times": ["r²SCAN equation of state in the DFT code (1 atoms): 5 s on 16 vCPUs (AMD EPYC).", "vibrations with the learned potential PET-OMat (108 atoms): 67 s on 16 vCPUs (Intel Xeon).", "search for sites, and vibrations, with the learned potential PET-OMat, 4 runs (88 to 108 atoms): 101 to 209 s each on 16 vCPUs (AMD EPYC, Intel Xeon).", "r²SCAN relaxation, 14 runs (88 to 108 atoms): 35 to 1,473 s each on 16 vCPUs (AMD EPYC, Intel Xeon).", "search for the boundary's structure with the learned potential PET-OMat, 3 runs (88 to 100 atoms): 37 to 52 s each on 16 vCPUs (Intel Xeon)."]}